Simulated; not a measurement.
{"material": "Fe in Ru at 800 K", "family": "solutes at the grain boundaries of liners, plugs and other chip metals", "design": {"metal": "Ru", "solute": "Fe", "kelvin": 800}, "subject": "A solute's segregation to high-angle grain boundaries of a metal", "method": "The DFT code: r²SCAN with PAW at 420 eV and Gaussian smearing of 0.2 eV, extrapolated to none, with spin where the host is Co, and a starting spin on solutes that may keep one. One solute lies in a crystal of 96 to 128 atoms, or at one of three high-angle boundaries in a periodic bicrystal of 80 to 112. The learned potential PET-OMat (or PET-MAD, for Ti, and for O and F in Co, Mo and W) picks up to four sites at each, and DFT relaxes them. The boundaries' widths, the harmonic vibrations and the thermal expansion come from such a potential. White and Coghlan's isotherm combines the sites. Each energy is corrected, from DFT's stress, for the strain that the cell would release if the grain could swell or the boundary widen. The boundary's stiffness is the potential's.", "check_against_measurements": {"summary": "No usable free energy of one solute was found measured in any of these metals, so the checks are on others. On fourteen pairs in Cu, Ni, Al, Pt and Nb, the change between two solutes was 0.28 eV off, against 0.46 for predicting no change, and on ten in Fe it was 0.55 against 0.35, mostly since P and S were 1.1 and 0.7 eV too strong, with nearly every large change in the right direction. The measured values were about 0.6 of ours, so the error grows with the strength. Four pairs in hcp metals were checked, which is too few for a verdict. Ca and Y in Mg (−0.37 and −0.25 eV) were near the −0.32 and −0.27 that we derived from single boundaries' profiles (Mouhib 2024, whose own value from the peak is about −0.16, and Robson 2016). Co and Cr in Zr were too strong by 1.2 and 0.5 eV, against tracer diffusion's −0.07 and 0 (Corvalán Moya 2007), and the cause is unchecked. In an as-grown Ru film, which needn't be at equilibrium, one impurity that segregates in our calculation wasn't enriched at the boundaries (Wang and co-workers). Nothing checks the deepest site or the added volume, and the clean boundaries' energies, which the reports print, failed a check against hot metals, by threefold in W and Mo.", "properties": {"free energy of segregation to the boundaries": {"bar": "unchecked", "least_change_taken_as_resolved": "0.7 eV"}}, "failed": {"a clean boundary's energy": "an error in a change of 0.60 in the logarithm, against a bar of 0.30 and 0.50 for predicting no change"}}, "limits": "Three ordered boundaries stand for a polycrystal's. The sites fill independently, so solutes neither attract nor repel one another, beyond their own images 5 to 10 Å away. Whether the solute would dissolve or precipitate isn't tested. A site is set aside if the boundary rebuilds around it and stays so without the solute. In the small cell one grain can slide about 1 Å towards a solute. Such sites are kept, and their number is rough. A solute with no preference comes out near −0.05 eV, since the sites that are counted can make several monolayers. The boundaries in Ti, hcp Co and Au include twins or other boundaries of low energy, since some that are more general rebuild in the potential. r²SCAN in the DFT code gives hcp Co a fault of −75 mJ/m², against a measured 27 (Korner 1983), and magnetises Pd, which is held nonmagnetic here. The causes are unchecked. A solute with spin starts from one state in each cell, and no lower one is sought. In test cells of non-magnetic metals, of which only Cu's had a grain boundary, other starts lowered none by more than 0.13 eV, except Co in Au (0.7 eV). At the twist boundaries of Ti and hcp Co, the k-mesh lacks some of the cell's symmetry along its long axis, which the DFT code may warn of. The effect wasn't measured.", "values": [{"property": "volume that one dissolved atom adds", "value": -1.181, "unit": "Å³"}, {"property": "free energy of segregation to the boundaries", "value": -0.357, "unit": "eV"}, {"property": "segregation energy at the deepest site that was calculated", "value": -0.449, "unit": "eV"}], "free_energy_of_segregation_eV_by_kelvin": {"400": -0.359, "500": -0.356, "600": -0.355, "700": -0.355, "800": -0.357, "900": -0.359}, "report": "Ru is hcp here, with a = 2.704 Å, c = 4.262 Å and a bulk modulus of 339 GPa.\nIn the grain, Fe (in place of one Ru, 12 neighbours at 2.64–2.70 Å and the next at 3.78, +2.9 µB) changes the volume by -1.18 Å³, or -9% of one Ru atom's. The learned potential PET-OMat relaxed that cell, and r²SCAN relaxed it further.\nThe energy to move one Fe from the grain to each site, without vibrations, so that a negative one attracts it. The learned potential PET-OMat picked and first relaxed these sites, and r²SCAN in the DFT code relaxed them further wherever its forces asked for that. A site's number names a place in that clean boundary, and is the same for every solute in this metal. Its count can take in other sites that are nearly alike.\n  Σ7(21-30) tilt, clean 1.90 J/m² at 0 K:\n    -0.45 eV, counted as 6.6 sites/nm² (in place of one Ru, 0.1 Å from site 1, 10 neighbours at 2.40–2.68 Å and the next at 3.56, +2.6 µB)\n    -0.37 eV, counted as 6.6 sites/nm² (in place of one Ru, 0.1 Å from site 2, 10 neighbours at 2.54–2.82 Å and the next at 3.61, +3.0 µB)\n    -0.18 eV, counted as 6.6 sites/nm² (in place of one Ru, 0.0 Å from site 7, 12 neighbours at 2.59–2.75 Å and the next at 3.71, +2.8 µB)\n  (11-22) twin, clean 0.77 J/m² at 0 K:\n    -0.16 eV, counted as 16.9 sites/nm² (in place of one Ru, 0.0 Å from site 1, with like sites only 2.50 Å apart, 11 neighbours at 2.49–2.78 Å and the next at 3.63, +2.9 µB)\n    -0.09 eV, counted as 16.9 sites/nm² (in place of one Ru, 0.0 Å from site 4, with like sites only 2.63 Å apart, 12 neighbours at 2.62–2.74 Å and the next at 3.73, +2.9 µB)\n    -0.05 eV, counted as 25.4 sites/nm² (in place of one Ru, 0.0 Å from site 4, with like sites only 2.63 Å apart, 12 neighbours at 2.63–2.72 Å and the next at 3.72, +2.9 µB)\n  Σ7(0001) twist, clean 1.19 J/m² at 0 K:\n    -0.34 eV, counted as 4.5 sites/nm² (in place of one Ru, 0.1 Å from site 4, 11 neighbours at 2.58–2.79 Å and the next at 3.24, +3.1 µB)\n    -0.34 eV, counted as 18.1 sites/nm² (in place of one Ru, 0.1 Å from site 2, 10 neighbours at 2.43–2.78 Å and the next at 3.19, +2.9 µB)\n    -0.17 eV, counted as 1.1 sites/nm² (in place of one Ru, with the grains slid, 12 neighbours at 2.60–2.70 Å and the next at 3.75, +2.9 µB)\nTo the three boundaries together, at 800 K and a quarter of a monolayer, the free energy of segregation is -0.36 eV. It would be -0.35 without the vibrations and thermal expansion, which are the learned potential's, on the structures that it relaxed.", "cells": [{"cell": "clean grain", "k_mesh": [5, 5, 5], "energy_eV": -565507.420461315, "stress_GPa": [[-0.1759, 0.0, -0.0], [0.0, -0.1759, -0.0], [-0.0, -0.0, -0.1115]], "total_site_moment_bohr_magnetons": 0.0, "start_made_by": "the ideal lattice", "start_angstrom": {"symbols": ["Ru", "Ru", "Ru", "Ru", "Ru", "Ru", "Ru", "Ru", "Ru", "Ru", "Ru", "Ru", "Ru", "Ru", "Ru", "Ru", "Ru", "Ru", "Ru", "Ru", "Ru", "Ru", "Ru", "Ru", "Ru", "Ru", "Ru", "Ru", "Ru", "Ru", "Ru", "Ru", "Ru", "Ru", "Ru", "Ru", "Ru", "Ru", "Ru", "Ru", "Ru", "Ru", "Ru", "Ru", "Ru", "Ru", "Ru", "Ru", "Ru", "Ru", "Ru", "Ru", "Ru", "Ru", "Ru", "Ru", "Ru", "Ru", "Ru", "Ru", "Ru", "Ru", "Ru", "Ru", "Ru", "Ru", "Ru", "Ru", "Ru", "Ru", "Ru", "Ru", "Ru", "Ru", "Ru", "Ru", "Ru", "Ru", "Ru", "Ru", "Ru", "Ru", "Ru", "Ru", "Ru", "Ru", "Ru", "Ru", "Ru", "Ru", "Ru", "Ru", "Ru", "Ru", "Ru", "Ru"], "cell": [[10.8148, 0.0, 0.0], [-5.4074, 9.365892, 0.0], [0.0, 0.0, 12.7848]], "positions": [[0.0, 0.0, 0.0], [0.0, 1.560982, 2.1308], [0.0, 0.0, 4.2616], [0.0, 1.560982, 6.3924], [0.0, 0.0, 8.5232], [0.0, 1.560982, 10.654], [-1.35185, 2.341473, 0.0], [-1.35185, 3.902455, 2.1308], [-1.35185, 2.341473, 4.2616], [-1.35185, 3.902455, 6.3924], [-1.35185, 2.341473, 8.5232], [-1.35185, 3.902455, 10.654], [-2.7037, 4.682946, 0.0], [-2.7037, 6.243928, 2.1308], [-2.7037, 4.682946, 4.2616], [-2.7037, 6.243928, 6.3924], [-2.7037, 4.682946, 8.5232], [-2.7037, 6.243928, 10.654], [-4.05555, 7.024419, 0.0], [-4.05555, 8.585401, 2.1308], [-4.05555, 7.024419, 4.2616], [-4.05555, 8.585401, 6.3924], [-4.05555, 7.024419, 8.5232], [-4.05555, 8.585401, 10.654], [2.7037, 0.0, 0.0], [2.7037, 1.560982, 2.1308], [2.7037, 0.0, 4.2616], [2.7037, 1.560982, 6.3924], [2.7037, 0.0, 8.5232], [2.7037, 1.560982, 10.654], [1.35185, 2.341473, 0.0], [1.35185, 3.902455, 2.1308], [1.35185, 2.341473, 4.2616], [1.35185, 3.902455, 6.3924], [1.35185, 2.341473, 8.5232], [1.35185, 3.902455, 10.654], [0.0, 4.682946, 0.0], [0.0, 6.243928, 2.1308], [0.0, 4.682946, 4.2616], [0.0, 6.243928, 6.3924], [0.0, 4.682946, 8.5232], [0.0, 6.243928, 10.654], [-1.35185, 7.024419, 0.0], [-1.35185, 8.585401, 2.1308], [-1.35185, 7.024419, 4.2616], [-1.35185, 8.585401, 6.3924], [-1.35185, 7.024419, 8.5232], [-1.35185, 8.585401, 10.654], [5.4074, 0.0, 0.0], [5.4074, 1.560982, 2.1308], [5.4074, 0.0, 4.2616], [5.4074, 1.560982, 6.3924], [5.4074, 0.0, 8.5232], [5.4074, 1.560982, 10.654], [4.05555, 2.341473, 0.0], [4.05555, 3.902455, 2.1308], [4.05555, 2.341473, 4.2616], [4.05555, 3.902455, 6.3924], [4.05555, 2.341473, 8.5232], [4.05555, 3.902455, 10.654], [2.7037, 4.682946, 0.0], [2.7037, 6.243928, 2.1308], [2.7037, 4.682946, 4.2616], [2.7037, 6.243928, 6.3924], [2.7037, 4.682946, 8.5232], [2.7037, 6.243928, 10.654], [1.35185, 7.024419, 0.0], [1.35185, 8.585401, 2.1308], [1.35185, 7.024419, 4.2616], [1.35185, 8.585401, 6.3924], [1.35185, 7.024419, 8.5232], [1.35185, 8.585401, 10.654], [8.1111, 0.0, 0.0], [8.1111, 1.560982, 2.1308], [8.1111, 0.0, 4.2616], [8.1111, 1.560982, 6.3924], [8.1111, 0.0, 8.5232], [8.1111, 1.560982, 10.654], [6.75925, 2.341473, 0.0], [6.75925, 3.902455, 2.1308], [6.75925, 2.341473, 4.2616], [6.75925, 3.902455, 6.3924], [6.75925, 2.341473, 8.5232], [6.75925, 3.902455, 10.654], [5.4074, 4.682946, 0.0], [5.4074, 6.243928, 2.1308], [5.4074, 4.682946, 4.2616], [5.4074, 6.243928, 6.3924], [5.4074, 4.682946, 8.5232], [5.4074, 6.243928, 10.654], [4.05555, 7.024419, 0.0], [4.05555, 8.585401, 2.1308], [4.05555, 7.024419, 4.2616], [4.05555, 8.585401, 6.3924], [4.05555, 7.024419, 8.5232], [4.05555, 8.585401, 10.654]]}, "relaxed_by_dft_angstrom": {"symbols": ["Ru", "Ru", "Ru", "Ru", "Ru", "Ru", "Ru", "Ru", "Ru", "Ru", "Ru", "Ru", "Ru", "Ru", "Ru", "Ru", "Ru", "Ru", "Ru", "Ru", "Ru", "Ru", "Ru", "Ru", "Ru", "Ru", "Ru", "Ru", "Ru", "Ru", "Ru", "Ru", "Ru", "Ru", "Ru", "Ru", "Ru", "Ru", "Ru", "Ru", "Ru", "Ru", "Ru", "Ru", "Ru", "Ru", "Ru", "Ru", "Ru", "Ru", "Ru", "Ru", "Ru", "Ru", "Ru", "Ru", "Ru", "Ru", "Ru", "Ru", "Ru", "Ru", "Ru", "Ru", "Ru", "Ru", "Ru", "Ru", "Ru", "Ru", "Ru", "Ru", "Ru", "Ru", "Ru", "Ru", "Ru", "Ru", "Ru", "Ru", "Ru", "Ru", "Ru", "Ru", "Ru", "Ru", "Ru", "Ru", "Ru", "Ru", "Ru", "Ru", "Ru", "Ru", "Ru", "Ru"], "cell": [[10.8148, 0.0, 0.0], [-5.4074, 9.365892, 0.0], [0.0, 0.0, 12.7848]], "positions": [[-0.0, -0.0, -0.0], [0.0, 1.560982, 2.1308], [-0.0, -0.0, 4.2616], [0.0, 1.560982, 6.3924], [-0.0, -0.0, 8.5232], [0.0, 1.560982, 10.654], [-1.35185, 2.341473, -0.0], [-1.35185, 3.902455, 2.1308], [-1.35185, 2.341473, 4.2616], [-1.35185, 3.902455, 6.3924], [-1.35185, 2.341473, 8.5232], [-1.35185, 3.902455, 10.654], [-2.7037, 4.682946, -0.0], [-2.7037, 6.243928, 2.1308], [-2.7037, 4.682946, 4.2616], [-2.7037, 6.243928, 6.3924], [-2.7037, 4.682946, 8.5232], [-2.7037, 6.243928, 10.654], [-4.05555, 7.024419, -0.0], [-4.05555, 8.585401, 2.1308], [-4.05555, 7.024419, 4.2616], [-4.05555, 8.585401, 6.3924], [-4.05555, 7.024419, 8.5232], [-4.05555, 8.585401, 10.654], [2.7037, -0.0, -0.0], [2.7037, 1.560982, 2.1308], [2.7037, -0.0, 4.2616], [2.7037, 1.560982, 6.3924], [2.7037, -0.0, 8.5232], [2.7037, 1.560982, 10.654], [1.35185, 2.341473, -0.0], [1.35185, 3.902455, 2.1308], [1.35185, 2.341473, 4.2616], [1.35185, 3.902455, 6.3924], [1.35185, 2.341473, 8.5232], [1.35185, 3.902455, 10.654], [-0.0, 4.682946, -0.0], [0.0, 6.243928, 2.1308], [-0.0, 4.682946, 4.2616], [0.0, 6.243928, 6.3924], [-0.0, 4.682946, 8.5232], [0.0, 6.243928, 10.654], [-1.35185, 7.024419, -0.0], [-1.35185, 8.585401, 2.1308], [-1.35185, 7.024419, 4.2616], [-1.35185, 8.585401, 6.3924], [-1.35185, 7.024419, 8.5232], [-1.35185, 8.585401, 10.654], [5.4074, -0.0, -0.0], [5.4074, 1.560982, 2.1308], [5.4074, -0.0, 4.2616], [5.4074, 1.560982, 6.3924], [5.4074, -0.0, 8.5232], [5.4074, 1.560982, 10.654], [4.05555, 2.341473, -0.0], [4.05555, 3.902455, 2.1308], [4.05555, 2.341473, 4.2616], [4.05555, 3.902455, 6.3924], [4.05555, 2.341473, 8.5232], [4.05555, 3.902455, 10.654], [2.7037, 4.682946, -0.0], [2.7037, 6.243928, 2.1308], [2.7037, 4.682946, 4.2616], [2.7037, 6.243928, 6.3924], [2.7037, 4.682946, 8.5232], [2.7037, 6.243928, 10.654], [1.35185, 7.024419, -0.0], [1.35185, 8.585401, 2.1308], [1.35185, 7.024419, 4.2616], [1.35185, 8.585401, 6.3924], [1.35185, 7.024419, 8.5232], [1.35185, 8.585401, 10.654], [8.1111, -0.0, -0.0], [8.1111, 1.560982, 2.1308], [8.1111, -0.0, 4.2616], [8.1111, 1.560982, 6.3924], [8.1111, -0.0, 8.5232], [8.1111, 1.560982, 10.654], [6.75925, 2.341473, -0.0], [6.75925, 3.902455, 2.1308], [6.75925, 2.341473, 4.2616], [6.75925, 3.902455, 6.3924], [6.75925, 2.341473, 8.5232], [6.75925, 3.902455, 10.654], [5.4074, 4.682946, -0.0], [5.4074, 6.243928, 2.1308], [5.4074, 4.682946, 4.2616], [5.4074, 6.243928, 6.3924], [5.4074, 4.682946, 8.5232], [5.4074, 6.243928, 10.654], [4.05555, 7.024419, -0.0], [4.05555, 8.585401, 2.1308], [4.05555, 7.024419, 4.2616], [4.05555, 8.585401, 6.3924], [4.05555, 7.024419, 8.5232], [4.05555, 8.585401, 10.654]]}}, {"cell": "grain with one Fe", "site": "in place of one Ru, 12 neighbours at 2.64–2.70 Å and the next at 3.78, +2.9 µB", "energy_from_the_grain_eV": 0.0, "dft_version": "0.2.0", "k_mesh": [5, 5, 5], "energy_eV": -564102.168866395, "stress_GPa": [[0.1505, 0.0, -0.0], [0.0, 0.1505, -0.0], [-0.0, -0.0, 0.1629]], "total_site_moment_bohr_magnetons": 2.27, "start_made_by": "relaxation in the learned potential PET-OMat", "start_angstrom": {"symbols": ["Fe", "Ru", "Ru", "Ru", "Ru", "Ru", "Ru", "Ru", "Ru", "Ru", "Ru", "Ru", "Ru", "Ru", "Ru", "Ru", "Ru", "Ru", "Ru", "Ru", "Ru", "Ru", "Ru", "Ru", "Ru", "Ru", "Ru", "Ru", "Ru", "Ru", "Ru", "Ru", "Ru", "Ru", "Ru", "Ru", "Ru", "Ru", "Ru", "Ru", "Ru", "Ru", "Ru", "Ru", "Ru", "Ru", "Ru", "Ru", "Ru", "Ru", "Ru", "Ru", "Ru", "Ru", "Ru", "Ru", "Ru", "Ru", "Ru", "Ru", "Ru", "Ru", "Ru", "Ru", "Ru", "Ru", "Ru", "Ru", "Ru", "Ru", "Ru", "Ru", "Ru", "Ru", "Ru", "Ru", "Ru", "Ru", "Ru", "Ru", "Ru", "Ru", "Ru", "Ru", "Ru", "Ru", "Ru", "Ru", "Ru", "Ru", "Ru", "Ru", "Ru", "Ru", "Ru", "Ru"], "cell": [[10.8148, 0.0, 0.0], [-5.4074, 9.365892, 0.0], [0.0, 0.0, 12.7848]], "positions": [[0.000944, 0.003896, 0.004883], [0.000944, 1.54785, 2.120346], [0.000944, 0.003896, 4.26119], [0.000944, 1.563682, 6.397283], [0.000944, 0.003896, 8.533376], [0.000944, 1.54785, 10.67422], [-1.345426, 2.332931, 0.004883], [-1.350617, 3.905973, 2.133927], [-1.348663, 2.344053, 4.263521], [-1.350725, 3.905742, 6.397283], [-1.348663, 2.344053, 8.531045], [-1.350617, 3.905973, 10.660639], [-2.703258, 4.686553, 0.004883], [-2.702939, 6.248264, 2.133927], [-2.702768, 4.686835, 4.265998], [-2.703193, 6.248286, 6.397283], [-2.702768, 4.686835, 8.528568], [-2.702939, 6.248264, 10.660639], [-4.062638, 7.03928, 0.004883], [-4.069353, 8.597812, 2.120346], [-4.054624, 7.030916, 4.263521], [-4.055642, 8.589896, 6.397283], [-4.054624, 7.030916, 8.531045], [-4.069353, 8.597812, 10.67422], [2.691133, 0.00537, 0.004883], [2.702041, 1.563375, 2.131052], [2.702383, 0.002612, 4.263521], [2.703155, 1.564019, 6.397283], [2.702383, 0.002612, 8.531045], [2.702041, 1.563375, 10.663514], [1.347314, 2.332931, 0.004883], [1.352505, 3.905973, 2.133927], [1.350552, 2.344053, 4.263521], [1.352613, 3.905742, 6.397283], [1.350552, 2.344053, 8.531045], [1.352505, 3.905973, 10.660639], [0.000944, 4.687851, 0.004883], [0.000944, 6.247824, 2.135827], [0.000944, 4.685461, 4.264897], [0.000944, 6.247824, 6.397283], [0.000944, 4.685461, 8.529669], [0.000944, 6.247824, 10.658739], [-1.350032, 7.027811, 0.004883], [-1.351378, 8.589236, 2.133927], [-1.352102, 7.029006, 4.264897], [-1.351524, 8.589445, 6.397283], [-1.352102, 7.029006, 8.529669], [-1.351378, 8.589236, 10.660639], [5.408344, 0.004476, 0.004883], [5.408344, 1.564484, 2.135086], [5.408344, 0.003911, 4.265998], [5.408344, 1.564603, 6.397283], [5.408344, 0.003911, 8.528568], [5.408344, 1.564484, 10.65948], [4.055896, 2.345024, 0.004883], [4.056153, 3.906548, 2.135086], [4.055455, 2.344769, 4.265095], [4.056256, 3.906489, 6.397283], [4.055455, 2.344769, 8.529472], [4.056153, 3.906548, 10.65948], [2.705146, 4.686553, 0.004883], [2.704827, 6.248264, 2.133927], [2.704657, 4.686835, 4.265998], [2.705081, 6.248286, 6.397283], [2.704657, 4.686835, 8.528568], [2.704827, 6.248264, 10.660639], [1.351921, 7.027811, 0.004883], [1.353266, 8.589236, 2.133927], [1.353991, 7.029006, 4.264897], [1.353412, 8.589445, 6.397283], [1.353991, 7.029006, 8.529669], [1.353266, 8.589236, 10.660639], [8.125556, 0.00537, 0.004883], [8.114647, 1.563375, 2.131052], [8.114306, 0.002612, 4.263521], [8.113533, 1.564019, 6.397283], [8.114306, 0.002612, 8.531045], [8.114647, 1.563375, 10.663514], [6.760793, 2.345024, 0.004883], [6.760536, 3.906548, 2.135086], [6.761233, 2.344769, 4.265095], [6.760433, 3.906489, 6.397283], [6.761233, 2.344769, 8.529472], [6.760536, 3.906548, 10.65948], [5.408344, 4.687533, 0.004883], [5.408344, 6.25083, 2.131052], [5.408344, 4.688042, 4.265095], [5.408344, 6.249544, 6.397283], [5.408344, 4.688042, 8.529472], [5.408344, 6.25083, 10.663514], [4.064526, 7.03928, 0.004883], [4.071241, 8.597812, 2.120346], [4.056513, 7.030916, 4.263521], [4.05753, 8.589896, 6.397283], [4.056513, 7.030916, 8.531045], [4.071241, 8.597812, 10.67422]]}, "relaxed_by_dft_angstrom": {"symbols": ["Fe", "Ru", "Ru", "Ru", "Ru", "Ru", "Ru", "Ru", "Ru", "Ru", "Ru", "Ru", "Ru", "Ru", "Ru", "Ru", "Ru", "Ru", "Ru", "Ru", "Ru", "Ru", "Ru", "Ru", "Ru", "Ru", "Ru", "Ru", "Ru", "Ru", "Ru", "Ru", "Ru", "Ru", "Ru", "Ru", "Ru", "Ru", "Ru", "Ru", "Ru", "Ru", "Ru", "Ru", "Ru", "Ru", "Ru", "Ru", "Ru", "Ru", "Ru", "Ru", "Ru", "Ru", "Ru", "Ru", "Ru", "Ru", "Ru", "Ru", "Ru", "Ru", "Ru", "Ru", "Ru", "Ru", "Ru", "Ru", "Ru", "Ru", "Ru", "Ru", "Ru", "Ru", "Ru", "Ru", "Ru", "Ru", "Ru", "Ru", "Ru", "Ru", "Ru", "Ru", "Ru", "Ru", "Ru", "Ru", "Ru", "Ru", "Ru", "Ru", "Ru", "Ru", "Ru", "Ru"], "cell": [[10.8148, 0.0, 0.0], [-5.4074, 9.365892, 0.0], [0.0, 0.0, 12.7848]], "positions": [[0.000944, 0.003896, 0.004883], [0.000944, 1.555512, 2.134957], [0.000944, 0.003896, 4.26278], [0.000944, 1.563691, 6.397283], [0.000944, 0.003896, 8.531786], [0.000944, 1.555512, 10.659609], [-1.354183, 2.343493, 0.004883], [-1.351615, 3.907332, 2.13568], [-1.350528, 2.344538, 4.265782], [-1.351338, 3.905751, 6.397283], [-1.350528, 2.344538, 8.528784], [-1.351615, 3.907332, 10.658886], [-2.703071, 4.68666, 0.004883], [-2.702261, 6.24672, 2.13568], [-2.703114, 4.686636, 4.267455], [-2.703492, 6.24775, 6.397283], [-2.703114, 4.686636, 8.527112], [-2.702261, 6.24672, 10.658886], [-4.057869, 7.026416, 0.004883], [-4.062717, 8.59398, 2.134957], [-4.055137, 7.029059, 4.265782], [-4.055634, 8.589891, 6.397283], [-4.055137, 7.029059, 8.528784], [-4.062717, 8.59398, 10.659609], [2.704658, 0.007672, 0.004883], [2.703539, 1.56424, 2.13199], [2.703735, 0.003984, 4.265782], [2.703161, 1.564022, 6.397283], [2.703735, 0.003984, 8.528784], [2.703539, 1.56424, 10.662576], [1.356071, 2.343493, 0.004883], [1.353503, 3.907332, 2.13568], [1.352416, 2.344538, 4.265782], [1.353226, 3.905751, 6.397283], [1.352416, 2.344538, 8.528784], [1.353503, 3.907332, 10.658886], [0.000944, 4.687891, 0.004883], [0.000944, 6.247824, 2.137003], [0.000944, 4.686764, 4.266492], [0.000944, 6.247824, 6.397283], [0.000944, 4.686764, 8.528074], [0.000944, 6.247824, 10.657564], [-1.349998, 7.027791, 0.004883], [-1.349702, 8.589421, 2.13568], [-1.350974, 7.028355, 4.266492], [-1.351209, 8.589972, 6.397283], [-1.350974, 7.028355, 8.528074], [-1.349702, 8.589421, 10.658886], [5.408344, 0.004261, 0.004883], [5.408344, 1.564749, 2.137671], [5.408344, 0.00431, 4.267455], [5.408344, 1.565255, 6.397283], [5.408344, 0.00431, 8.527112], [5.408344, 1.564749, 10.656895], [4.055985, 2.345075, 0.004883], [4.056382, 3.906416, 2.137671], [4.054947, 2.344476, 4.265359], [4.056821, 3.906163, 6.397283], [4.054947, 2.344476, 8.529207], [4.056382, 3.906416, 10.656895], [2.70496, 4.68666, 0.004883], [2.704149, 6.24672, 2.13568], [2.705002, 4.686636, 4.267455], [2.70538, 6.24775, 6.397283], [2.705002, 4.686636, 8.527112], [2.704149, 6.24672, 10.658886], [1.351886, 7.027791, 0.004883], [1.35159, 8.589421, 2.13568], [1.352862, 7.028355, 4.266492], [1.353098, 8.589972, 6.397283], [1.352862, 7.028355, 8.528074], [1.35159, 8.589421, 10.658886], [8.112031, 0.007672, 0.004883], [8.113149, 1.56424, 2.13199], [8.112953, 0.003984, 4.265782], [8.113527, 1.564022, 6.397283], [8.112953, 0.003984, 8.528784], [8.113149, 1.56424, 10.662576], [6.760704, 2.345075, 0.004883], [6.760306, 3.906416, 2.137671], [6.761741, 2.344476, 4.265359], [6.759868, 3.906163, 6.397283], [6.761741, 2.344476, 8.529207], [6.760306, 3.906416, 10.656895], [5.408344, 4.687431, 0.004883], [5.408344, 6.249101, 2.13199], [5.408344, 4.688629, 4.265359], [5.408344, 6.249537, 6.397283], [5.408344, 4.688629, 8.529207], [5.408344, 6.249101, 10.662576], [4.059758, 7.026416, 0.004883], [4.064605, 8.59398, 2.134957], [4.057025, 7.029059, 4.265782], [4.057523, 8.589891, 6.397283], [4.057025, 7.029059, 8.528784], [4.064605, 8.59398, 10.659609]]}}, {"cell": "clean Σ7(21-30) tilt boundary", "k_mesh": [4, 5, 2], "energy_eV": -518367.3519199305, "stress_GPa": [[-1.9468, 0.0, -0.1943], [0.0, -1.3993, 0.0], [-0.1943, 0.0, 0.2941]], "total_site_moment_bohr_magnetons": 0.0, "start_made_by": "relaxation in the learned potential PET-OMat", "start_angstrom": {"symbols": ["Ru", "Ru", "Ru", "Ru", "Ru", "Ru", "Ru", "Ru", "Ru", "Ru", "Ru", "Ru", "Ru", "Ru", "Ru", "Ru", "Ru", "Ru", "Ru", "Ru", "Ru", "Ru", "Ru", "Ru", "Ru", "Ru", "Ru", "Ru", "Ru", "Ru", "Ru", "Ru", "Ru", "Ru", "Ru", "Ru", "Ru", "Ru", "Ru", "Ru", "Ru", "Ru", "Ru", "Ru", "Ru", "Ru", "Ru", "Ru", "Ru", "Ru", "Ru", "Ru", "Ru", "Ru", "Ru", "Ru", "Ru", "Ru", "Ru", "Ru", "Ru", "Ru", "Ru", "Ru", "Ru", "Ru", "Ru", "Ru", "Ru", "Ru", "Ru", "Ru", "Ru", "Ru", "Ru", "Ru", "Ru", "Ru", "Ru", "Ru", "Ru", "Ru", "Ru", "Ru", "Ru", "Ru", "Ru", "Ru"], "cell": [[8.5232, 0.0, 0.0], [0.0, 7.153318, 0.0], [1.70464, 0.0, 19.963102]], "positions": [[2.776011, 2.467743, 15.39918], [4.81435, 0.773659, 15.719902], [2.808859, 4.809463, 16.422258], [4.910156, 3.308868, 16.615351], [2.728512, 0.270566, 17.133561], [4.891483, 5.930057, 17.470215], [2.756211, 2.788362, 18.078582], [4.881137, 1.284975, 18.338855], [2.767071, 5.379304, 18.95498], [4.892705, 3.832356, 19.229319], [2.755168, 0.773532, 19.828741], [3.191268, 6.391709, 0.158224], [1.053731, 3.332886, 0.757645], [3.179365, 1.785938, 1.031984], [1.065299, 5.880266, 1.648109], [3.190225, 4.376879, 1.908382], [1.054953, 1.235184, 2.516749], [3.217925, 6.894676, 2.853404], [1.03628, 3.856374, 3.371614], [3.137577, 2.355778, 3.564706], [1.132086, 6.391582, 4.267062], [3.170425, 4.697498, 4.587784], [1.891945, 6.044402, 14.569336], [4.115206, 4.350318, 14.248614], [1.859097, 1.232805, 13.546257], [4.0194, 6.885527, 13.353165], [1.939445, 3.847225, 12.834955], [4.038073, 2.353398, 12.4983], [1.911745, 6.365021, 11.889934], [4.048419, 4.861634, 11.62966], [1.900885, 1.802645, 11.013536], [4.036851, 0.255697, 10.739197], [1.912788, 4.350191, 10.139775], [4.033648, 2.81505, 9.847189], [1.909585, 6.909545, 9.247768], [4.045551, 5.362597, 8.973429], [1.898017, 2.303607, 8.357304], [4.034691, 0.800221, 8.097031], [1.908363, 4.811843, 7.488664], [4.006992, 3.318017, 7.15201], [1.927036, 0.279715, 6.6338], [4.087339, 5.932437, 6.440707], [1.83123, 2.814923, 5.738351], [4.054491, 1.120839, 5.417629], [7.037611, 2.467743, 15.39918], [9.07595, 0.773659, 15.719902], [7.070459, 4.809463, 16.422258], [9.171756, 3.308868, 16.615351], [6.990112, 0.270566, 17.133561], [9.153083, 5.930057, 17.470215], [7.017811, 2.788362, 18.078582], [9.142737, 1.284975, 18.338855], [7.028671, 5.379304, 18.95498], [9.154305, 3.832356, 19.229319], [7.016768, 0.773532, 19.828741], [7.452868, 6.391709, 0.158224], [5.315331, 3.332886, 0.757645], [7.440965, 1.785938, 1.031984], [5.326899, 5.880266, 1.648109], [7.451825, 4.376879, 1.908382], [5.316553, 1.235184, 2.516749], [7.479525, 6.894676, 2.853404], [5.29788, 3.856374, 3.371614], [7.399177, 2.355778, 3.564706], [5.393686, 6.391582, 4.267062], [7.432025, 4.697498, 4.587784], [6.153545, 6.044402, 14.569336], [8.376806, 4.350318, 14.248614], [6.120697, 1.232805, 13.546257], [8.281, 6.885527, 13.353165], [6.201045, 3.847225, 12.834955], [8.299673, 2.353398, 12.4983], [6.173345, 6.365021, 11.889934], [8.310019, 4.861634, 11.62966], [6.162485, 1.802645, 11.013536], [8.298451, 0.255697, 10.739197], [6.174388, 4.350191, 10.139775], [8.295248, 2.81505, 9.847189], [6.171185, 6.909545, 9.247768], [8.307151, 5.362597, 8.973429], [6.159617, 2.303607, 8.357304], [8.296291, 0.800221, 8.097031], [6.169963, 4.811843, 7.488664], [8.268592, 3.318017, 7.15201], [6.188636, 0.279715, 6.6338], [8.348939, 5.932437, 6.440707], [6.09283, 2.814923, 5.738351], [8.316091, 1.120839, 5.417629]]}, "relaxed_by_dft_angstrom": {"symbols": ["Ru", "Ru", "Ru", "Ru", "Ru", "Ru", "Ru", "Ru", "Ru", "Ru", "Ru", "Ru", "Ru", "Ru", "Ru", "Ru", "Ru", "Ru", "Ru", "Ru", "Ru", "Ru", "Ru", "Ru", "Ru", "Ru", "Ru", "Ru", "Ru", "Ru", "Ru", "Ru", "Ru", "Ru", "Ru", "Ru", "Ru", "Ru", "Ru", "Ru", "Ru", "Ru", "Ru", "Ru", "Ru", "Ru", "Ru", "Ru", "Ru", "Ru", "Ru", "Ru", "Ru", "Ru", "Ru", "Ru", "Ru", "Ru", "Ru", "Ru", "Ru", "Ru", "Ru", "Ru", "Ru", "Ru", "Ru", "Ru", "Ru", "Ru", "Ru", "Ru", "Ru", "Ru", "Ru", "Ru", "Ru", "Ru", "Ru", "Ru", "Ru", "Ru", "Ru", "Ru", "Ru", "Ru", "Ru", "Ru"], "cell": [[8.5232, 0.0, 0.0], [0.0, 7.153318, 0.0], [1.70464, 0.0, 19.963102]], "positions": [[2.792939, 2.470579, 15.385663], [4.820038, 0.774963, 15.722525], [2.79721, 4.809615, 16.422747], [4.915034, 3.316141, 16.624051], [2.727698, 0.266132, 17.116726], [4.895806, 5.927528, 17.459346], [2.752251, 2.7919, 18.072593], [4.882865, 1.288611, 18.333454], [2.772863, 5.387952, 18.953972], [4.893718, 3.840813, 19.221853], [2.755332, 0.76991, 19.826138], [3.191104, 6.395331, 0.160826], [1.052719, 3.324428, 0.765111], [3.173573, 1.777289, 1.032992], [1.063571, 5.87663, 1.65351], [3.194185, 4.373341, 1.914371], [1.05063, 1.237713, 2.527618], [3.218738, 6.89911, 2.870238], [1.031402, 3.849101, 3.362913], [3.149226, 2.355627, 3.564217], [1.126398, 6.390279, 4.264439], [3.153497, 4.694662, 4.601301], [1.875017, 6.047238, 14.582852], [4.109518, 4.351622, 14.24599], [1.870746, 1.232956, 13.545768], [4.014522, 6.8928, 13.344464], [1.940258, 3.842791, 12.851789], [4.03375, 2.350869, 12.509169], [1.915705, 6.368559, 11.895922], [4.046691, 4.86527, 11.635061], [1.895093, 1.811293, 11.014543], [4.035839, 0.264154, 10.746662], [1.912624, 4.346569, 10.142377], [4.033812, 2.818672, 9.844587], [1.910598, 6.901087, 9.240302], [4.051343, 5.353948, 8.972421], [1.899745, 2.299971, 8.351903], [4.030731, 0.796682, 8.091042], [1.912686, 4.814372, 7.477795], [4.006178, 3.322451, 7.135175], [1.931914, 0.272442, 6.6425], [4.07569, 5.932286, 6.441196], [1.836918, 2.81362, 5.740974], [4.071419, 1.118003, 5.404112], [7.054539, 2.470579, 15.385663], [9.081638, 0.774963, 15.722525], [7.05881, 4.809615, 16.422747], [9.176634, 3.316141, 16.624051], [6.989298, 0.266132, 17.116726], [9.157406, 5.927528, 17.459346], [7.013851, 2.7919, 18.072593], [9.144465, 1.288611, 18.333454], [7.034463, 5.387952, 18.953972], [9.155318, 3.840813, 19.221853], [7.016932, 0.76991, 19.826138], [7.452704, 6.395331, 0.160826], [5.314319, 3.324428, 0.765111], [7.435173, 1.777289, 1.032992], [5.325171, 5.87663, 1.65351], [7.455785, 4.373341, 1.914371], [5.31223, 1.237713, 2.527618], [7.480338, 6.89911, 2.870238], [5.293002, 3.849101, 3.362913], [7.410826, 2.355627, 3.564217], [5.387998, 6.390279, 4.264439], [7.415097, 4.694662, 4.601301], [6.136617, 6.047238, 14.582852], [8.371118, 4.351622, 14.24599], [6.132346, 1.232956, 13.545768], [8.276122, 6.8928, 13.344464], [6.201858, 3.842791, 12.851789], [8.29535, 2.350869, 12.509169], [6.177305, 6.368559, 11.895922], [8.308291, 4.86527, 11.635061], [6.156693, 1.811293, 11.014543], [8.297439, 0.264154, 10.746662], [6.174224, 4.346569, 10.142377], [8.295412, 2.818672, 9.844587], [6.172198, 6.901087, 9.240302], [8.312943, 5.353948, 8.972421], [6.161345, 2.299971, 8.351903], [8.292331, 0.796682, 8.091042], [6.174286, 4.814372, 7.477795], [8.267778, 3.322451, 7.135175], [6.193514, 0.272442, 6.6425], [8.33729, 5.932286, 6.441196], [6.098518, 2.81362, 5.740974], [8.333019, 1.118003, 5.404112]]}}, {"cell": "Σ7(21-30) tilt boundary with one Fe", "site": "in place of one Ru, 0.1 Å from site 1, 10 neighbours at 2.40–2.68 Å and the next at 3.56, +2.6 µB", "energy_from_the_grain_eV": -0.449, "dft_version": "0.2.0", "k_mesh": [4, 5, 2], "energy_eV": -516962.54241793253, "stress_GPa": [[-1.4543, -0.0234, -0.1883], [-0.0234, -0.837, -0.1181], [-0.1883, -0.1181, 1.2253]], "total_site_moment_bohr_magnetons": 2.04, "start_made_by": "relaxation in the learned potential PET-OMat", "start_angstrom": {"symbols": ["Ru", "Ru", "Fe", "Ru", "Ru", "Ru", "Ru", "Ru", "Ru", "Ru", "Ru", "Ru", "Ru", "Ru", "Ru", "Ru", "Ru", "Ru", "Ru", "Ru", "Ru", "Ru", "Ru", "Ru", "Ru", "Ru", "Ru", "Ru", "Ru", "Ru", "Ru", "Ru", "Ru", "Ru", "Ru", "Ru", "Ru", "Ru", "Ru", "Ru", "Ru", "Ru", "Ru", "Ru", "Ru", "Ru", "Ru", "Ru", "Ru", "Ru", "Ru", "Ru", "Ru", "Ru", "Ru", "Ru", "Ru", "Ru", "Ru", "Ru", "Ru", "Ru", "Ru", "Ru", "Ru", "Ru", "Ru", "Ru", "Ru", "Ru", "Ru", "Ru", "Ru", "Ru", "Ru", "Ru", "Ru", "Ru", "Ru", "Ru", "Ru", "Ru", "Ru", "Ru", "Ru", "Ru", "Ru", "Ru"], "cell": [[8.5232, 0.0, 0.0], [0.0, 7.153318, 0.0], [1.70464, 0.0, 19.963102]], "positions": [[2.777838, 2.536395, 15.391833], [4.814269, 0.804957, 15.716538], [2.809198, 4.803434, 16.465169], [4.893597, 3.350138, 16.624647], [2.726777, 0.255606, 17.091981], [4.87686, 5.923308, 17.411681], [2.754288, 2.806187, 18.054309], [4.877413, 1.294557, 18.323815], [2.770912, 5.388683, 18.92136], [4.890992, 3.848007, 19.212315], [2.754234, 0.777667, 19.815131], [3.187644, 6.399128, 0.145296], [1.052392, 3.330025, 0.755251], [3.174034, 1.783771, 1.024254], [1.064153, 5.878581, 1.639736], [3.193873, 4.376563, 1.907498], [1.051992, 1.242088, 2.516302], [3.218077, 6.902483, 2.859288], [1.032743, 3.853069, 3.358586], [3.149563, 2.356506, 3.565371], [1.126186, 6.399227, 4.261205], [3.155392, 4.699926, 4.599472], [1.886411, 6.022063, 14.672026], [4.092669, 4.371776, 14.295544], [1.886325, 1.216129, 13.575861], [4.009146, 6.887083, 13.368718], [1.942613, 3.834668, 12.884366], [4.035511, 2.351216, 12.538046], [1.916298, 6.358224, 11.923802], [4.046016, 4.858664, 11.65832], [1.895197, 1.808143, 11.040961], [4.03519, 0.261367, 10.769417], [1.912868, 4.342132, 10.160113], [4.033183, 2.81523, 9.86329], [1.910768, 6.898006, 9.261056], [4.050935, 5.352401, 8.989689], [1.900095, 2.295702, 8.367095], [4.029856, 0.793355, 8.106301], [1.913049, 4.81351, 7.496317], [4.006716, 3.319596, 7.152043], [1.92981, 0.270376, 6.653528], [4.074457, 5.928904, 6.448058], [1.838678, 2.818292, 5.749296], [4.067186, 1.120198, 5.415021], [7.056296, 2.482765, 15.387984], [9.078499, 0.79499, 15.725874], [7.057428, 4.81293, 16.423795], [9.193259, 3.351485, 16.620462], [6.983212, 0.272085, 17.107494], [9.18204, 5.921622, 17.412349], [7.010475, 2.798232, 18.060385], [9.148599, 1.297651, 18.323094], [7.036517, 5.399263, 18.936016], [9.155536, 3.847107, 19.212465], [7.016473, 0.77325, 19.814101], [7.455519, 6.400688, 0.148177], [5.313224, 3.330912, 0.755794], [7.43446, 1.784299, 1.024249], [5.324957, 5.879996, 1.643939], [7.455926, 4.376363, 1.907047], [5.3136, 1.241904, 2.518745], [7.4804, 6.902232, 2.859464], [5.294144, 3.852943, 3.359181], [7.412121, 2.356689, 3.565262], [5.387188, 6.398552, 4.261957], [7.417614, 4.700058, 4.599466], [6.13011, 6.056041, 14.60013], [8.373234, 4.361571, 14.259612], [6.13662, 1.229152, 13.553697], [8.286201, 6.884756, 13.368652], [6.196174, 3.843609, 12.877605], [8.297857, 2.346664, 12.537652], [6.178689, 6.362991, 11.916367], [8.310899, 4.856994, 11.654407], [6.156708, 1.810565, 11.032661], [8.299644, 0.259552, 10.768435], [6.173571, 4.34323, 10.159354], [8.296296, 2.814261, 9.863306], [6.171911, 6.899017, 9.257344], [8.312733, 5.352121, 8.987942], [6.161736, 2.296213, 8.364957], [8.292643, 0.79279, 8.1061], [6.174138, 4.813473, 7.494498], [8.268705, 3.319605, 7.151746], [6.191494, 0.270557, 6.652678], [8.337061, 5.928677, 6.447851], [6.100206, 2.818209, 5.748513], [8.329373, 1.119943, 5.414913]]}, "relaxed_by_dft_angstrom": {"symbols": ["Ru", "Ru", "Fe", "Ru", "Ru", "Ru", "Ru", "Ru", "Ru", "Ru", "Ru", "Ru", "Ru", "Ru", "Ru", "Ru", "Ru", "Ru", "Ru", "Ru", "Ru", "Ru", "Ru", "Ru", "Ru", "Ru", "Ru", "Ru", "Ru", "Ru", "Ru", "Ru", "Ru", "Ru", "Ru", "Ru", "Ru", "Ru", "Ru", "Ru", "Ru", "Ru", "Ru", "Ru", "Ru", "Ru", "Ru", "Ru", "Ru", "Ru", "Ru", "Ru", "Ru", "Ru", "Ru", "Ru", "Ru", "Ru", "Ru", "Ru", "Ru", "Ru", "Ru", "Ru", "Ru", "Ru", "Ru", "Ru", "Ru", "Ru", "Ru", "Ru", "Ru", "Ru", "Ru", "Ru", "Ru", "Ru", "Ru", "Ru", "Ru", "Ru", "Ru", "Ru", "Ru", "Ru", "Ru", "Ru"], "cell": [[8.5232, 0.0, 0.0], [0.0, 7.153318, 0.0], [1.70464, 0.0, 19.963102]], "positions": [[2.77819, 2.515097, 15.381398], [4.816378, 0.795609, 15.721504], [2.825392, 4.81624, 16.487386], [4.91202, 3.337567, 16.62244], [2.73058, 0.269365, 17.101421], [4.893789, 5.924963, 17.425674], [2.761783, 2.79764, 18.071929], [4.887692, 1.293723, 18.326677], [2.772046, 5.386602, 18.950859], [4.896858, 3.844366, 19.214282], [2.757748, 0.779295, 19.815867], [3.193068, 6.400215, 0.151367], [1.05922, 3.332413, 0.758264], [3.177046, 1.783056, 1.02884], [1.067027, 5.878906, 1.641548], [3.199107, 4.37738, 1.909087], [1.053939, 1.242214, 2.523141], [3.220209, 6.900905, 2.861554], [1.036773, 3.852288, 3.362155], [3.155565, 2.357339, 3.566378], [1.127113, 6.399422, 4.261675], [3.159469, 4.698906, 4.597959], [1.875227, 6.049302, 14.657834], [4.092488, 4.355676, 14.286067], [1.881587, 1.217252, 13.573034], [4.005176, 6.876816, 13.368893], [1.937531, 3.838838, 12.875227], [4.030394, 2.348731, 12.523826], [1.910311, 6.358382, 11.915305], [4.040522, 4.85854, 11.650683], [1.887262, 1.807641, 11.038126], [4.032808, 0.261326, 10.767867], [1.91089, 4.342628, 10.158427], [4.028067, 2.813522, 9.856678], [1.906919, 6.89927, 9.260021], [4.047722, 5.351954, 8.988942], [1.895271, 2.29399, 8.364414], [4.02644, 0.792002, 8.105081], [1.908675, 4.812215, 7.494556], [4.003714, 3.318423, 7.149324], [1.926315, 0.269589, 6.654116], [4.074345, 5.927754, 6.448422], [1.835738, 2.819435, 5.748726], [4.060556, 1.118324, 5.418334], [7.062009, 2.474549, 15.379841], [9.078354, 0.794195, 15.72979], [7.060869, 4.816599, 16.419874], [9.193405, 3.355005, 16.616753], [6.990118, 0.272587, 17.107919], [9.173039, 5.927571, 17.413631], [7.020351, 2.800273, 18.06378], [9.153199, 1.300596, 18.322926], [7.043549, 5.395527, 18.941115], [9.159238, 3.843455, 19.217275], [7.020891, 0.776374, 19.818071], [7.45632, 6.404128, 0.157096], [5.318747, 3.329307, 0.757843], [7.438627, 1.785712, 1.026399], [5.327599, 5.87972, 1.647115], [7.459084, 4.378447, 1.909088], [5.31634, 1.242392, 2.517529], [7.482214, 6.900062, 2.860705], [5.298023, 3.854169, 3.361578], [7.413284, 2.356864, 3.565882], [5.387954, 6.401585, 4.262331], [7.421812, 4.698512, 4.597186], [6.131555, 6.054875, 14.593213], [8.371649, 4.365566, 14.251659], [6.120974, 1.232514, 13.551322], [8.278368, 6.887372, 13.363296], [6.187847, 3.847444, 12.874786], [8.29295, 2.349655, 12.537816], [6.174091, 6.364069, 11.910474], [8.304907, 4.859616, 11.648763], [6.150927, 1.81051, 11.028852], [8.295674, 0.259478, 10.764993], [6.171411, 4.343435, 10.156075], [8.290739, 2.813545, 9.857981], [6.167562, 6.899143, 9.255701], [8.309513, 5.353193, 8.985837], [6.157471, 2.296293, 8.362203], [8.288639, 0.792375, 8.1042], [6.169667, 4.812274, 7.495547], [8.26608, 3.320015, 7.151388], [6.187044, 0.272081, 6.651937], [8.334056, 5.928271, 6.447836], [6.098081, 2.820358, 5.748251], [8.325696, 1.118521, 5.414464]]}}, {"cell": "Σ7(21-30) tilt boundary with one Fe", "site": "in place of one Ru, 0.1 Å from site 2, 10 neighbours at 2.54–2.82 Å and the next at 3.61, +3.0 µB", "energy_from_the_grain_eV": -0.375, "dft_version": "0.2.0", "k_mesh": [4, 5, 2], "energy_eV": -516962.4746901654, "stress_GPa": [[-1.7155, 0.042, -0.3282], [0.042, -1.2059, -0.0619], [-0.3282, -0.0619, 0.7022]], "total_site_moment_bohr_magnetons": 2.66, "start_made_by": "relaxation in the learned potential PET-OMat", "start_angstrom": {"symbols": ["Ru", "Ru", "Ru", "Ru", "Ru", "Ru", "Ru", "Ru", "Ru", "Ru", "Ru", "Ru", "Ru", "Ru", "Ru", "Ru", "Ru", "Ru", "Ru", "Ru", "Ru", "Ru", "Ru", "Ru", "Ru", "Ru", "Ru", "Ru", "Ru", "Ru", "Ru", "Ru", "Ru", "Ru", "Ru", "Ru", "Ru", "Ru", "Ru", "Ru", "Ru", "Ru", "Fe", "Ru", "Ru", "Ru", "Ru", "Ru", "Ru", "Ru", "Ru", "Ru", "Ru", "Ru", "Ru", "Ru", "Ru", "Ru", "Ru", "Ru", "Ru", "Ru", "Ru", "Ru", "Ru", "Ru", "Ru", "Ru", "Ru", "Ru", "Ru", "Ru", "Ru", "Ru", "Ru", "Ru", "Ru", "Ru", "Ru", "Ru", "Ru", "Ru", "Ru", "Ru", "Ru", "Ru", "Ru", "Ru"], "cell": [[8.5232, 0.0, 0.0], [0.0, 7.153318, 0.0], [1.70464, 0.0, 19.963102]], "positions": [[2.779815, 2.469742, 15.400211], [4.811409, 0.767399, 15.72848], [2.779645, 4.80664, 16.429037], [4.899222, 3.311621, 16.640855], [2.712616, 0.262819, 17.129125], [4.877584, 5.921329, 17.475417], [2.734039, 2.78678, 18.090758], [4.862749, 1.281537, 18.35063], [2.751351, 5.378609, 18.968429], [4.871787, 3.834174, 19.243127], [2.733706, 0.761024, 19.842913], [3.167262, 6.383649, 0.180814], [1.028979, 3.316117, 0.786007], [3.14872, 1.768121, 1.060635], [1.036922, 5.859911, 1.673282], [3.166379, 4.359078, 1.950998], [1.023456, 1.227561, 2.550377], [3.193615, 6.887429, 2.883481], [1.002515, 3.828112, 3.39459], [3.100277, 2.344033, 3.613894], [1.108475, 6.379083, 4.272518], [3.093182, 4.674253, 4.666267], [1.89524, 6.057499, 14.576819], [4.118164, 4.351183, 14.253814], [1.884985, 1.246338, 13.544723], [4.032826, 6.902504, 13.340216], [1.956446, 3.856061, 12.846431], [4.052039, 2.362242, 12.49805], [1.936042, 6.381499, 11.888631], [4.068667, 4.876513, 11.632227], [1.917871, 1.82233, 10.999601], [4.058486, 0.275791, 10.737789], [1.936113, 4.359858, 10.137063], [4.056537, 2.834221, 9.837723], [1.935872, 6.910025, 9.225892], [4.078382, 5.363421, 8.967501], [1.92801, 2.315598, 8.332507], [4.058753, 0.815824, 8.083442], [1.942552, 4.839154, 7.445867], [4.006961, 3.335156, 7.09747], [1.963361, 0.296347, 6.635407], [4.103149, 5.94753, 6.451309], [1.862182, 2.797768, 5.775182], [4.094588, 1.133507, 5.397391], [7.040561, 2.469926, 15.400837], [9.073204, 0.767569, 15.727115], [7.040936, 4.80646, 16.428789], [9.161265, 3.311517, 16.638802], [6.973686, 0.26265, 17.129181], [9.139463, 5.921612, 17.473933], [6.994224, 2.786677, 18.09006], [9.124738, 1.282249, 18.347571], [7.012245, 5.379747, 18.967535], [9.132847, 3.834227, 19.239163], [6.992218, 0.761743, 19.842147], [7.429745, 6.386631, 0.177234], [5.285848, 3.316022, 0.788429], [7.410154, 1.768397, 1.047145], [5.297034, 5.863203, 1.670212], [7.427408, 4.362315, 1.936192], [5.283401, 1.227979, 2.546888], [7.453053, 6.893529, 2.881137], [5.256242, 3.839613, 3.394346], [7.376831, 2.349934, 3.572016], [5.362683, 6.372367, 4.2702], [7.391218, 4.695413, 4.619916], [6.156778, 6.058094, 14.577958], [8.380031, 4.350917, 14.253277], [6.147, 1.246635, 13.545684], [8.294672, 6.902236, 13.340091], [6.218497, 3.854782, 12.848279], [8.315485, 2.362388, 12.497066], [6.19811, 6.381635, 11.889511], [8.329234, 4.876952, 11.631016], [6.179521, 1.822348, 11.007462], [8.320609, 0.276641, 10.737486], [6.198806, 4.359541, 10.135813], [8.321828, 2.834796, 9.835136], [6.197431, 6.916243, 9.230802], [8.340637, 5.367146, 8.961878], [6.188547, 2.321583, 8.341206], [8.319461, 0.819394, 8.082531], [6.208043, 4.824019, 7.464543], [8.320641, 3.33993, 7.101662], [6.225817, 0.290434, 6.630176], [8.353801, 5.964476, 6.437556], [6.115335, 2.814045, 5.755058], [8.388666, 1.169947, 5.405684]]}, "relaxed_by_dft_angstrom": {"symbols": ["Ru", "Ru", "Ru", "Ru", "Ru", "Ru", "Ru", "Ru", "Ru", "Ru", "Ru", "Ru", "Ru", "Ru", "Ru", "Ru", "Ru", "Ru", "Ru", "Ru", "Ru", "Ru", "Ru", "Ru", "Ru", "Ru", "Ru", "Ru", "Ru", "Ru", "Ru", "Ru", "Ru", "Ru", "Ru", "Ru", "Ru", "Ru", "Ru", "Ru", "Ru", "Ru", "Fe", "Ru", "Ru", "Ru", "Ru", "Ru", "Ru", "Ru", "Ru", "Ru", "Ru", "Ru", "Ru", "Ru", "Ru", "Ru", "Ru", "Ru", "Ru", "Ru", "Ru", "Ru", "Ru", "Ru", "Ru", "Ru", "Ru", "Ru", "Ru", "Ru", "Ru", "Ru", "Ru", "Ru", "Ru", "Ru", "Ru", "Ru", "Ru", "Ru", "Ru", "Ru", "Ru", "Ru", "Ru", "Ru"], "cell": [[8.5232, 0.0, 0.0], [0.0, 7.153318, 0.0], [1.70464, 0.0, 19.963102]], "positions": [[2.784448, 2.472352, 15.398095], [4.816414, 0.772067, 15.730127], [2.786426, 4.810629, 16.429976], [4.906056, 3.31692, 16.635716], [2.720653, 0.266638, 17.127214], [4.886125, 5.928639, 17.47216], [2.743585, 2.793074, 18.086447], [4.872737, 1.288909, 18.343351], [2.763822, 5.387172, 18.964193], [4.881236, 3.841317, 19.236114], [2.744388, 0.768936, 19.839215], [3.180807, 6.393295, 0.173841], [1.040638, 3.324863, 0.774984], [3.160864, 1.778108, 1.054638], [1.047726, 5.869784, 1.665486], [3.180498, 4.37338, 1.933221], [1.046172, 1.236255, 2.545086], [3.202048, 6.894806, 2.872579], [1.016917, 3.835439, 3.375071], [3.137455, 2.357847, 3.59556], [1.113785, 6.387896, 4.274346], [3.116545, 4.715447, 4.646314], [1.890001, 6.05584, 14.580113], [4.115964, 4.352147, 14.253885], [1.877997, 1.242839, 13.546046], [4.026625, 6.898602, 13.346077], [1.950237, 3.850404, 12.851043], [4.045249, 2.358206, 12.505047], [1.927943, 6.377269, 11.896728], [4.058837, 4.872719, 11.640227], [1.907764, 1.819025, 11.005931], [4.048609, 0.269559, 10.743278], [1.927557, 4.351223, 10.143054], [4.046783, 2.824009, 9.842547], [1.924627, 6.900567, 9.22912], [4.070426, 5.360185, 8.979939], [1.913318, 2.307795, 8.358518], [4.047399, 0.809665, 8.084407], [1.935713, 4.849842, 7.475974], [4.002306, 3.325483, 7.112117], [1.941502, 0.285326, 6.632424], [4.101184, 5.933664, 6.457039], [1.81168, 2.75044, 5.736837], [4.08766, 1.119428, 5.389137], [7.044456, 2.47388, 15.399008], [9.078153, 0.771668, 15.7288], [7.049044, 4.811863, 16.429565], [9.167287, 3.315337, 16.634391], [6.983154, 0.267841, 17.127052], [9.147895, 5.928196, 17.471941], [7.003441, 2.792316, 18.085483], [9.135476, 1.289058, 18.341865], [7.025356, 5.388258, 18.963573], [9.141453, 3.839789, 19.232132], [7.003344, 0.769673, 19.835904], [7.443706, 6.393968, 0.170802], [5.298907, 3.322676, 0.780378], [7.422596, 1.775148, 1.042796], [5.310034, 5.873561, 1.66095], [7.441863, 4.372101, 1.925161], [5.30413, 1.231835, 2.534772], [7.464453, 6.90039, 2.87658], [5.274581, 3.85436, 3.385049], [7.386138, 2.357928, 3.565283], [5.372017, 6.383266, 4.270442], [7.416128, 4.698955, 4.602326], [6.150165, 6.055733, 14.582379], [8.379147, 4.350153, 14.252757], [6.142085, 1.241781, 13.548345], [8.289349, 6.896667, 13.346481], [6.21158, 3.849246, 12.854058], [8.307063, 2.358142, 12.501594], [6.190343, 6.374789, 11.896835], [8.321035, 4.872536, 11.637377], [6.168572, 1.818144, 11.015705], [8.310656, 0.271377, 10.74684], [6.187686, 4.352984, 10.145947], [8.309263, 2.825558, 9.842938], [6.186912, 6.911642, 9.24022], [8.32776, 5.359355, 8.974463], [6.172541, 2.305726, 8.346535], [8.313529, 0.80933, 8.092645], [6.189901, 4.818275, 7.479792], [8.290218, 3.330816, 7.125921], [6.205907, 0.277889, 6.648024], [8.352436, 5.931986, 6.448575], [6.106631, 2.822299, 5.749262], [8.313763, 1.128843, 5.411456]]}}, {"cell": "Σ7(21-30) tilt boundary with one Fe", "site": "in place of one Ru, 0.0 Å from site 7, 12 neighbours at 2.59–2.75 Å and the next at 3.71, +2.8 µB", "energy_from_the_grain_eV": -0.184, "dft_version": "0.2.0", "k_mesh": [4, 5, 2], "energy_eV": -516962.2843979053, "stress_GPa": [[-1.5764, 0.0422, -0.0621], [0.0422, -0.9916, -0.0083], [-0.0621, -0.0083, 0.6086]], "total_site_moment_bohr_magnetons": 2.26, "start_made_by": "relaxation in the learned potential PET-OMat", "start_angstrom": {"symbols": ["Ru", "Ru", "Ru", "Ru", "Ru", "Ru", "Ru", "Ru", "Ru", "Ru", "Ru", "Ru", "Ru", "Ru", "Ru", "Ru", "Ru", "Ru", "Ru", "Ru", "Ru", "Ru", "Ru", "Ru", "Ru", "Ru", "Ru", "Ru", "Ru", "Ru", "Ru", "Ru", "Ru", "Ru", "Ru", "Ru", "Ru", "Fe", "Ru", "Ru", "Ru", "Ru", "Ru", "Ru", "Ru", "Ru", "Ru", "Ru", "Ru", "Ru", "Ru", "Ru", "Ru", "Ru", "Ru", "Ru", "Ru", "Ru", "Ru", "Ru", "Ru", "Ru", "Ru", "Ru", "Ru", "Ru", "Ru", "Ru", "Ru", "Ru", "Ru", "Ru", "Ru", "Ru", "Ru", "Ru", "Ru", "Ru", "Ru", "Ru", "Ru", "Ru", "Ru", "Ru", "Ru", "Ru", "Ru", "Ru"], "cell": [[8.5232, 0.0, 0.0], [0.0, 7.153318, 0.0], [1.70464, 0.0, 19.963102]], "positions": [[2.79181, 2.47108, 15.39006], [4.820612, 0.774938, 15.72539], [2.797998, 4.812415, 16.424972], [4.915399, 3.318497, 16.629654], [2.729632, 0.268092, 17.124117], [4.897659, 5.928837, 17.467264], [2.754087, 2.794275, 18.078874], [4.884999, 1.29106, 18.340651], [2.774698, 5.388694, 18.961717], [4.896025, 3.842527, 19.23059], [2.757575, 0.771131, 19.834467], [3.19331, 6.39567, 0.171742], [1.056111, 3.325499, 0.774924], [3.176426, 1.777808, 1.043001], [1.066182, 5.877506, 1.665484], [3.197533, 4.37225, 1.926466], [1.055101, 1.237397, 2.538382], [3.222688, 6.90037, 2.879083], [1.040823, 3.850239, 3.376509], [3.157518, 2.348168, 3.579613], [1.134755, 6.392894, 4.277726], [3.165383, 4.695606, 4.623659], [1.877951, 6.048298, 14.579181], [4.107056, 4.351426, 14.244939], [1.869207, 1.236125, 13.544549], [4.014284, 6.898271, 13.334843], [1.937511, 3.844051, 12.850312], [4.032177, 2.352358, 12.505742], [1.914611, 6.370876, 11.891749], [4.04421, 4.863053, 11.63126], [1.896175, 1.811987, 11.006893], [4.032829, 0.270173, 10.725826], [1.910553, 4.349044, 10.142635], [4.030398, 2.815413, 9.832276], [1.922767, 6.914441, 9.231191], [4.047988, 5.364419, 8.973415], [1.913367, 2.286644, 8.353439], [4.031961, 0.818711, 8.114337], [1.911809, 4.816894, 7.48408], [4.005326, 3.313429, 7.141514], [1.945636, 0.283499, 6.67299], [4.053429, 5.970698, 6.471418], [1.838882, 2.817309, 5.752159], [4.056737, 1.140665, 5.458984], [7.053311, 2.470684, 15.390404], [9.083513, 0.77522, 15.726151], [7.059295, 4.812453, 16.425171], [9.177149, 3.318756, 16.629807], [6.990992, 0.268118, 17.123253], [9.15905, 5.928988, 17.467779], [7.015471, 2.794243, 18.078553], [9.146404, 1.291341, 18.340475], [7.036277, 5.388916, 18.962221], [9.157761, 3.842283, 19.230565], [7.019615, 0.771375, 19.834691], [7.455079, 6.396523, 0.171163], [5.316583, 3.325695, 0.773854], [7.438364, 1.778517, 1.042297], [5.328678, 5.877335, 1.665098], [7.459514, 4.373809, 1.92538], [5.317608, 1.23761, 2.536351], [7.481361, 6.899233, 2.886469], [5.29659, 3.850722, 3.374008], [7.413823, 2.356173, 3.575825], [5.378549, 6.399685, 4.288512], [7.417426, 4.698802, 4.612002], [6.135279, 6.04798, 14.579903], [8.368492, 4.351272, 14.246085], [6.131383, 1.236194, 13.5438], [8.275003, 6.894924, 13.343034], [6.199494, 3.843416, 12.848797], [8.293872, 2.351705, 12.504732], [6.172908, 6.370667, 11.890764], [8.305483, 4.868225, 11.633193], [6.14953, 1.812001, 11.006498], [8.293674, 0.265297, 10.740715], [6.169541, 4.349439, 10.14078], [8.291674, 2.820702, 9.839911], [6.151298, 6.915038, 9.226229], [8.309442, 5.360978, 8.974056], [6.138678, 2.285036, 8.348474], [8.287175, 0.801473, 8.096664], [6.169794, 4.818678, 7.479089], [8.266608, 3.321938, 7.147904], [6.180218, 0.282677, 6.660372], [8.334506, 5.939931, 6.449094], [6.103613, 2.8178, 5.750897], [8.337624, 1.118762, 5.416522]]}, "relaxed_by_dft_angstrom": {"symbols": ["Ru", "Ru", "Ru", "Ru", "Ru", "Ru", "Ru", "Ru", "Ru", "Ru", "Ru", "Ru", "Ru", "Ru", "Ru", "Ru", "Ru", "Ru", "Ru", "Ru", "Ru", "Ru", "Ru", "Ru", "Ru", "Ru", "Ru", "Ru", "Ru", "Ru", "Ru", "Ru", "Ru", "Ru", "Ru", "Ru", "Ru", "Fe", "Ru", "Ru", "Ru", "Ru", "Ru", "Ru", "Ru", "Ru", "Ru", "Ru", "Ru", "Ru", "Ru", "Ru", "Ru", "Ru", "Ru", "Ru", "Ru", "Ru", "Ru", "Ru", "Ru", "Ru", "Ru", "Ru", "Ru", "Ru", "Ru", "Ru", "Ru", "Ru", "Ru", "Ru", "Ru", "Ru", "Ru", "Ru", "Ru", "Ru", "Ru", "Ru", "Ru", "Ru", "Ru", "Ru", "Ru", "Ru", "Ru", "Ru"], "cell": [[8.5232, 0.0, 0.0], [0.0, 7.153318, 0.0], [1.70464, 0.0, 19.963102]], "positions": [[2.790168, 2.46994, 15.392345], [4.819335, 0.772331, 15.726882], [2.798132, 4.811131, 16.427138], [4.913982, 3.316274, 16.628694], [2.729122, 0.266042, 17.124756], [4.896956, 5.928152, 17.465884], [2.754024, 2.792763, 18.079067], [4.88503, 1.29009, 18.339364], [2.776422, 5.387779, 18.960642], [4.895394, 3.841281, 19.229172], [2.756663, 0.770273, 19.831349], [3.193682, 6.394194, 0.168424], [1.056102, 3.324396, 0.772868], [3.174601, 1.777148, 1.039821], [1.066597, 5.875809, 1.661483], [3.198418, 4.370241, 1.922843], [1.054119, 1.235941, 2.535269], [3.220949, 6.896672, 2.871358], [1.042987, 3.851756, 3.373101], [3.155805, 2.348664, 3.575168], [1.136765, 6.391831, 4.271433], [3.172025, 4.693205, 4.611615], [1.879593, 6.048459, 14.581093], [4.106558, 4.350988, 14.246951], [1.865525, 1.236801, 13.547843], [4.015896, 6.89665, 13.338959], [1.937222, 3.845329, 12.853714], [4.030681, 2.353077, 12.507799], [1.913844, 6.370573, 11.898332], [4.043978, 4.863106, 11.63187], [1.890841, 1.813511, 11.012007], [4.033082, 0.268206, 10.739674], [1.909778, 4.350537, 10.148735], [4.028176, 2.822927, 9.844607], [1.902764, 6.909347, 9.240403], [4.050737, 5.350826, 8.979533], [1.89105, 2.301905, 8.35308], [4.044787, 0.810178, 8.135418], [1.909085, 4.821611, 7.487729], [4.008843, 3.333762, 7.121321], [1.939057, 0.287548, 6.671055], [4.051559, 5.968068, 6.470331], [1.828905, 2.826176, 5.751506], [4.047012, 1.148174, 5.453138], [7.050591, 2.46957, 15.393262], [9.08376, 0.773152, 15.729154], [7.060902, 4.811415, 16.427371], [9.175603, 3.315793, 16.629206], [6.990568, 0.266678, 17.121665], [9.157977, 5.928071, 17.468151], [7.015043, 2.793256, 18.079378], [9.145831, 1.289974, 18.338533], [7.037648, 5.388329, 18.961622], [9.156966, 3.840352, 19.229272], [7.019033, 0.771166, 19.833206], [7.455416, 6.395017, 0.169167], [5.317778, 3.324743, 0.772539], [7.438106, 1.776549, 1.039446], [5.328721, 5.874818, 1.664318], [7.460708, 4.372679, 1.922351], [5.317434, 1.233647, 2.526761], [7.480255, 6.896832, 2.880546], [5.298473, 3.850212, 3.37162], [7.410462, 2.353688, 3.570521], [5.376028, 6.401717, 4.284899], [7.424089, 4.696876, 4.603664], [6.134908, 6.047279, 14.582686], [8.36744, 4.350067, 14.247056], [6.131301, 1.23635, 13.546845], [8.275614, 6.893445, 13.350065], [6.198758, 3.844117, 12.851399], [8.292861, 2.35262, 12.504849], [6.173928, 6.369313, 11.896889], [8.304374, 4.868968, 11.639213], [6.153828, 1.81327, 11.012354], [8.293936, 0.266547, 10.748658], [6.171468, 4.349997, 10.146161], [8.289611, 2.820606, 9.846036], [6.164648, 6.911157, 9.232037], [8.311032, 5.359558, 8.97381], [6.155028, 2.293497, 8.349377], [8.29442, 0.802454, 8.095895], [6.171193, 4.825172, 7.479267], [8.264492, 3.327659, 7.146424], [6.197853, 0.280734, 6.643061], [8.334645, 5.938976, 6.446496], [6.107134, 2.82383, 5.751327], [8.342775, 1.119532, 5.405287]]}}, {"cell": "clean (11-22) twin boundary", "k_mesh": [5, 5, 2], "energy_eV": -471251.61963105586, "stress_GPa": [[1.8758, 0.0, -0.0], [0.0, 1.0378, 0.0626], [-0.0, 0.0626, -0.0302]], "total_site_moment_bohr_magnetons": 0.0, "start_made_by": "relaxation in the learned potential PET-OMat", "start_angstrom": {"symbols": ["Ru", "Ru", "Ru", "Ru", "Ru", "Ru", "Ru", "Ru", "Ru", "Ru", "Ru", "Ru", "Ru", "Ru", "Ru", "Ru", "Ru", "Ru", "Ru", "Ru", "Ru", "Ru", "Ru", "Ru", "Ru", "Ru", "Ru", "Ru", "Ru", "Ru", "Ru", "Ru", "Ru", "Ru", "Ru", "Ru", "Ru", "Ru", "Ru", "Ru", "Ru", "Ru", "Ru", "Ru", "Ru", "Ru", "Ru", "Ru", "Ru", "Ru", "Ru", "Ru", "Ru", "Ru", "Ru", "Ru", "Ru", "Ru", "Ru", "Ru", "Ru", "Ru", "Ru", "Ru", "Ru", "Ru", "Ru", "Ru", "Ru", "Ru", "Ru", "Ru", "Ru", "Ru", "Ru", "Ru", "Ru", "Ru", "Ru", "Ru"], "cell": [[4.682946, 5.046903, -0.0], [-4.682946, 5.046903, -0.0], [0.0, -1.429956, 23.09771]], "positions": [[1.936356, 5.600171, 18.012226], [-1.932537, 3.076719, 18.012226], [-0.398132, -0.16113, 19.093845], [0.40195, 2.362321, 19.093845], [1.94678, 4.169196, 20.263036], [-1.942961, 1.645745, 20.263036], [-0.384989, 3.447389, 21.38852], [0.388808, 0.923937, 21.38852], [-2.73082, 2.715819, 22.542495], [2.734638, 5.239271, 22.542495], [-0.389347, 8.474634, 0.574299], [0.393165, 5.951182, 0.574299], [1.956483, 2.696162, 1.728274], [-1.952665, 5.219613, 1.728274], [-0.394693, 7.021257, 2.853759], [-4.284434, 4.497806, 2.853759], [-2.739604, 6.30468, 4.02295], [2.743423, 3.781229, 4.02295], [-0.405117, 5.590282, 5.104569], [0.408935, 8.113734, 5.104569], [-0.401537, 6.307587, 16.762403], [0.405355, 3.784136, 16.762403], [1.936608, 5.595296, 15.511534], [2.750156, 3.071845, 15.511534], [-0.398147, 4.881123, 14.43096], [0.401965, 2.357672, 14.43096], [1.9464, 4.161735, 13.259635], [-1.942581, 1.638284, 13.259635], [-0.386938, 3.440941, 12.138965], [0.390757, 5.964393, 12.138965], [1.954535, 2.702609, 10.977829], [2.73223, 5.22606, 10.977829], [-0.395073, 1.981815, 9.85716], [0.398891, 4.505266, 9.85716], [1.943326, 6.30933, 8.685835], [2.743438, 3.785878, 8.685835], [-0.404865, 5.595157, 7.605261], [0.408683, 3.071705, 7.605261], [1.939936, 4.882866, 6.354392], [-1.936118, 7.406317, 6.354392], [-2.74659, 5.600171, 18.012226], [2.750408, 3.076719, 18.012226], [-0.398132, 4.885773, 19.093845], [0.40195, 7.409224, 19.093845], [-2.736166, 4.169196, 20.263036], [-1.942961, 6.692647, 20.263036], [4.297956, 3.447389, 21.38852], [0.388808, 5.97084, 21.38852], [1.952126, 2.715819, 22.542495], [-1.948308, 5.239271, 22.542495], [-0.389347, 3.427731, 0.574299], [0.393165, 0.904279, 0.574299], [1.956483, 7.743064, 1.728274], [2.730281, 5.219613, 1.728274], [-0.394693, 1.974354, 2.853759], [0.398511, 4.497806, 2.853759], [1.943341, 6.30468, 4.02295], [-1.939523, 3.781229, 4.02295], [-0.405117, 0.54338, 5.104569], [0.408935, 3.066831, 5.104569], [-0.401537, 1.260684, 16.762403], [-4.277591, 3.784136, 16.762403], [-2.746338, 5.595296, 15.511534], [-1.93279, 3.071845, 15.511534], [-0.398147, -0.16578, 14.43096], [0.401965, 7.404574, 14.43096], [-2.736546, 4.161735, 13.259635], [-1.942581, 6.685187, 13.259635], [-0.386938, 8.487844, 12.138965], [0.390757, 0.91749, 12.138965], [-2.728411, 2.702609, 10.977829], [-1.950716, 5.22606, 10.977829], [-0.395073, 7.028718, 9.85716], [-4.284054, 4.505266, 9.85716], [-2.73962, 6.30933, 8.685835], [-1.939508, 3.785878, 8.685835], [-0.404865, 0.548254, 7.605261], [0.408683, 8.118608, 7.605261], [-2.743009, 4.882866, 6.354392], [-1.936118, 2.359414, 6.354392]]}, "relaxed_by_dft_angstrom": {"symbols": ["Ru", "Ru", "Ru", "Ru", "Ru", "Ru", "Ru", "Ru", "Ru", "Ru", "Ru", "Ru", "Ru", "Ru", "Ru", "Ru", "Ru", "Ru", "Ru", "Ru", "Ru", "Ru", "Ru", "Ru", "Ru", "Ru", "Ru", "Ru", "Ru", "Ru", "Ru", "Ru", "Ru", "Ru", "Ru", "Ru", "Ru", "Ru", "Ru", "Ru", "Ru", "Ru", "Ru", "Ru", "Ru", "Ru", "Ru", "Ru", "Ru", "Ru", "Ru", "Ru", "Ru", "Ru", "Ru", "Ru", "Ru", "Ru", "Ru", "Ru", "Ru", "Ru", "Ru", "Ru", "Ru", "Ru", "Ru", "Ru", "Ru", "Ru", "Ru", "Ru", "Ru", "Ru", "Ru", "Ru", "Ru", "Ru", "Ru", "Ru"], "cell": [[4.682946, 5.046903, 0.0], [-4.682946, 5.046903, 0.0], [0.0, -1.429956, 23.09771]], "positions": [[1.939258, 5.599033, 18.01309], [-1.93544, 3.075581, 18.01309], [-0.406529, -0.155664, 19.085657], [0.410347, 2.367787, 19.085657], [1.948109, 4.169616, 20.267463], [-1.94429, 1.646165, 20.267463], [-0.388038, 3.449269, 21.385978], [0.391856, 0.925818, 21.385978], [-2.73107, 2.711311, 22.546359], [2.734889, 5.234763, 22.546359], [-0.389597, 8.479142, 0.570435], [0.393416, 5.95569, 0.570435], [1.953435, 2.694281, 1.730817], [-1.949617, 5.217732, 1.730817], [-0.393364, 7.020837, 2.849332], [-4.285763, 4.497385, 2.849332], [-2.748002, 6.299214, 4.031138], [2.75182, 3.775763, 4.031138], [-0.402215, 5.59142, 5.103704], [0.406033, 8.114872, 5.103704], [-0.407131, 6.328487, 16.761617], [0.41095, 3.805036, 16.761617], [1.941139, 5.592477, 15.512982], [2.745625, 3.069026, 15.512982], [-0.407214, 4.881771, 14.439165], [0.411032, 2.35832, 14.439165], [1.949992, 4.158378, 13.253565], [-1.946174, 1.634926, 13.253565], [-0.389799, 3.446224, 12.144681], [0.393618, 5.969675, 12.144681], [1.951674, 2.697327, 10.972114], [2.735091, 5.220778, 10.972114], [-0.391481, 1.985172, 9.86323], [0.395299, 4.508624, 9.86323], [1.934259, 6.308682, 8.67763], [2.752505, 3.78523, 8.67763], [-0.400334, 5.597976, 7.603812], [0.404152, 3.074524, 7.603812], [1.934342, 4.861966, 6.355178], [-1.930523, 7.385417, 6.355178], [-2.743688, 5.599033, 18.01309], [2.747506, 3.075581, 18.01309], [-0.406529, 4.891239, 19.085657], [0.410347, 7.41469, 19.085657], [-2.734837, 4.169616, 20.267463], [-1.94429, 6.693068, 20.267463], [4.294908, 3.449269, 21.385978], [0.391856, 5.972721, 21.385978], [1.951876, 2.711311, 22.546359], [-1.948057, 5.234763, 22.546359], [-0.389597, 3.432239, 0.570435], [0.393416, 0.908787, 0.570435], [1.953435, 7.741184, 1.730817], [2.733329, 5.217732, 1.730817], [-0.393364, 1.973934, 2.849332], [0.397183, 4.497385, 2.849332], [1.934944, 6.299214, 4.031138], [-1.931126, 3.775763, 4.031138], [-0.402215, 0.544517, 5.103704], [0.406033, 3.067969, 5.103704], [-0.407131, 1.281584, 16.761617], [-4.271996, 3.805036, 16.761617], [-2.741807, 5.592477, 15.512982], [-1.937321, 3.069026, 15.512982], [-0.407214, -0.165132, 14.439165], [0.411032, 7.405223, 14.439165], [-2.732954, 4.158378, 13.253565], [-1.946174, 6.681829, 13.253565], [-0.389799, 8.493127, 12.144681], [0.393618, 0.922772, 12.144681], [-2.731272, 2.697327, 10.972114], [-1.947855, 5.220778, 10.972114], [-0.391481, 7.032075, 9.86323], [-4.287647, 4.508624, 9.86323], [-2.748687, 6.308682, 8.67763], [-1.930441, 3.78523, 8.67763], [-0.400334, 0.551073, 7.603812], [0.404152, 8.121427, 7.603812], [-2.748604, 4.861966, 6.355178], [-1.930523, 2.338514, 6.355178]]}}, {"cell": "(11-22) twin boundary with one Fe", "site": "in place of one Ru, 0.0 Å from site 1, with like sites only 2.50 Å apart, 11 neighbours at 2.49–2.78 Å and the next at 3.63, +2.9 µB", "energy_from_the_grain_eV": -0.161, "dft_version": "0.2.0", "k_mesh": [5, 5, 2], "energy_eV": -469846.5289294607, "stress_GPa": [[2.2184, -0.0411, -0.0123], [-0.0411, 1.3953, 0.0829], [-0.0123, 0.0829, 0.4412]], "total_site_moment_bohr_magnetons": 2.23, "start_made_by": "relaxation in the learned potential PET-OMat", "start_angstrom": {"symbols": ["Ru", "Ru", "Ru", "Ru", "Ru", "Ru", "Ru", "Ru", "Ru", "Ru", "Ru", "Ru", "Ru", "Ru", "Ru", "Ru", "Ru", "Ru", "Ru", "Ru", "Ru", "Ru", "Ru", "Ru", "Ru", "Ru", "Ru", "Ru", "Ru", "Ru", "Ru", "Ru", "Ru", "Ru", "Ru", "Ru", "Ru", "Ru", "Ru", "Ru", "Ru", "Ru", "Ru", "Ru", "Ru", "Ru", "Ru", "Ru", "Ru", "Ru", "Ru", "Ru", "Ru", "Ru", "Ru", "Ru", "Ru", "Ru", "Ru", "Ru", "Ru", "Ru", "Ru", "Ru", "Ru", "Ru", "Ru", "Ru", "Ru", "Ru", "Ru", "Ru", "Ru", "Ru", "Ru", "Ru", "Fe", "Ru", "Ru", "Ru"], "cell": [[4.682946, 5.046903, 0.0], [-4.682946, 5.046903, 0.0], [0.0, -1.429956, 23.09771]], "positions": [[1.942541, 5.601075, 18.016187], [-1.930646, 3.077942, 18.015549], [-0.402267, -0.153058, 19.091517], [0.41456, 2.369768, 19.090069], [1.953172, 4.17162, 20.274001], [-1.939451, 1.648456, 20.273904], [-0.382575, 3.451234, 21.394581], [0.397275, 0.927992, 21.395227], [-2.724458, 2.713568, 22.557419], [2.74083, 5.236826, 22.556536], [-0.382339, 8.481478, 0.583549], [0.399739, 5.957244, 0.581611], [1.962801, 2.695899, 1.744956], [-1.942583, 5.21922, 1.744731], [-0.384727, 7.022024, 2.863797], [-4.281129, 4.501322, 2.871212], [-2.739594, 6.299872, 4.046277], [2.76607, 3.78349, 4.049101], [-0.39282, 5.590609, 5.114736], [0.415265, 8.116985, 5.116628], [-0.40472, 6.330353, 16.762203], [0.414049, 3.806161, 16.762107], [1.942346, 5.594716, 15.511987], [2.747315, 3.07166, 15.512402], [-0.406086, 4.884059, 14.435349], [0.411766, 2.359766, 14.435685], [1.950676, 4.161437, 13.248058], [-1.946341, 1.637069, 13.249716], [-0.389815, 3.446138, 12.135275], [0.392385, 5.971209, 12.137478], [1.953912, 2.701218, 10.964874], [2.73414, 5.226635, 10.963205], [-0.394863, 1.978881, 9.851642], [0.396255, 4.504557, 9.854242], [1.947536, 6.309293, 8.666668], [2.767579, 3.796044, 8.668554], [-0.394469, 5.595635, 7.606645], [0.394713, 3.041725, 7.600526], [1.951819, 4.858429, 6.370439], [-1.925819, 7.379813, 6.367257], [-2.740367, 5.601089, 18.016115], [2.752268, 3.07809, 18.015713], [-0.402228, 4.893823, 19.091432], [0.414538, 7.416792, 19.089998], [-2.729684, 4.171597, 20.273866], [-1.939325, 6.695409, 20.27373], [4.300474, 3.451375, 21.395127], [0.397254, 5.974941, 21.394918], [1.958815, 2.713526, 22.557249], [-1.941546, 5.237239, 22.556375], [-0.382681, 3.432955, 0.583592], [0.400382, 0.911182, 0.583988], [1.959534, 7.744457, 1.745244], [2.741738, 5.220851, 1.746395], [-0.386166, 1.971868, 2.869877], [0.406595, 4.497672, 2.861483], [1.945612, 6.300462, 4.047962], [-1.924612, 3.776396, 4.042437], [-0.38904, 0.54827, 5.169073], [0.413537, 3.069714, 5.116983], [-0.404829, 1.283218, 16.762302], [-4.26896, 3.806358, 16.762371], [-2.740195, 5.59488, 15.512084], [-1.935689, 3.071638, 15.51199], [-0.406209, -0.162667, 14.435165], [0.41206, 7.406626, 14.436404], [-2.732853, 4.161031, 13.248376], [-1.945262, 6.684819, 13.248834], [-0.389481, 8.49688, 12.13626], [0.394827, 0.924977, 12.139281], [-2.734683, 2.702773, 10.965785], [-1.947749, 5.22411, 10.968162], [-0.39016, 7.033113, 9.850892], [-4.301834, 4.519671, 9.836918], [-2.757143, 6.306919, 8.673092], [-1.93083, 3.787628, 8.674841], [-0.409662, 0.561152, 7.630753], [0.391143, 8.152751, 7.608889], [-2.759694, 4.867813, 6.369404], [-1.913035, 2.324383, 6.374296]]}, "relaxed_by_dft_angstrom": {"symbols": ["Ru", "Ru", "Ru", "Ru", "Ru", "Ru", "Ru", "Ru", "Ru", "Ru", "Ru", "Ru", "Ru", "Ru", "Ru", "Ru", "Ru", "Ru", "Ru", "Ru", "Ru", "Ru", "Ru", "Ru", "Ru", "Ru", "Ru", "Ru", "Ru", "Ru", "Ru", "Ru", "Ru", "Ru", "Ru", "Ru", "Ru", "Ru", "Ru", "Ru", "Ru", "Ru", "Ru", "Ru", "Ru", "Ru", "Ru", "Ru", "Ru", "Ru", "Ru", "Ru", "Ru", "Ru", "Ru", "Ru", "Ru", "Ru", "Ru", "Ru", "Ru", "Ru", "Ru", "Ru", "Ru", "Ru", "Ru", "Ru", "Ru", "Ru", "Ru", "Ru", "Ru", "Ru", "Ru", "Ru", "Fe", "Ru", "Ru", "Ru"], "cell": [[4.682946, 5.046903, 0.0], [-4.682946, 5.046903, 0.0], [0.0, -1.429956, 23.09771]], "positions": [[1.943114, 5.60065, 18.015816], [-1.931687, 3.077848, 18.017435], [-0.403147, -0.15402, 19.091171], [0.414768, 2.369621, 19.091485], [1.953005, 4.170814, 20.273984], [-1.942383, 1.647038, 20.273113], [-0.384454, 3.450991, 21.391621], [0.395391, 0.927292, 21.392738], [-2.727189, 2.713556, 22.554626], [2.737959, 5.2362, 22.554408], [-0.38467, 8.480484, 0.57864], [0.395846, 5.956428, 0.57836], [1.958735, 2.694968, 1.738891], [-1.945351, 5.219353, 1.73913], [-0.389405, 7.021797, 2.859265], [-4.284033, 4.500407, 2.866464], [-2.738342, 6.304236, 4.038589], [2.759034, 3.780737, 4.039329], [-0.394951, 5.588811, 5.11163], [0.412582, 8.116991, 5.115191], [-0.402765, 6.330283, 16.765709], [0.413103, 3.806547, 16.764843], [1.944988, 5.593676, 15.515282], [2.748915, 3.070644, 15.515179], [-0.403871, 4.881303, 14.440924], [0.414239, 2.360068, 14.440134], [1.952944, 4.16041, 13.253328], [-1.943611, 1.63489, 13.256264], [-0.383985, 3.447645, 12.136296], [0.393865, 5.969879, 12.142295], [1.958333, 2.700018, 10.972604], [2.738601, 5.230989, 10.969664], [-0.399249, 1.992169, 9.873306], [0.402762, 4.505975, 9.860123], [1.943526, 6.316974, 8.682345], [2.761138, 3.780651, 8.679611], [-0.392669, 5.588347, 7.601978], [0.393737, 3.051865, 7.596497], [1.943909, 4.857858, 6.350158], [-1.923732, 7.386697, 6.368515], [-2.739872, 5.600471, 18.01603], [2.750877, 3.077669, 18.016589], [-0.402889, 4.89251, 19.091858], [0.414052, 7.416347, 19.090777], [-2.730471, 4.171041, 20.27407], [-1.941986, 6.694338, 20.273242], [4.298645, 3.450984, 21.39273], [0.395925, 5.974469, 21.393338], [1.955241, 2.71272, 22.553791], [-1.944019, 5.236616, 22.553033], [-0.386587, 3.43126, 0.578542], [0.3963, 0.910405, 0.58074], [1.95524, 7.747218, 1.741927], [2.737579, 5.218103, 1.739734], [-0.388951, 1.971437, 2.863649], [0.402128, 4.498619, 2.855284], [1.93714, 6.299395, 4.042665], [-1.927165, 3.776083, 4.033927], [-0.398937, 0.544453, 5.136176], [0.405858, 3.07017, 5.112449], [-0.402694, 1.283046, 16.765983], [-4.26931, 3.805878, 16.766063], [-2.738781, 5.594441, 15.515087], [-1.934112, 3.071101, 15.514938], [-0.404515, -0.161203, 14.438903], [0.414809, 7.407471, 14.441857], [-2.729356, 4.15977, 13.25505], [-1.943396, 6.685998, 13.251481], [-0.38728, 8.494244, 12.145725], [0.39976, 0.92182, 12.148026], [-2.730724, 2.699197, 10.975629], [-1.943708, 5.224778, 10.976183], [-0.388255, 7.035209, 9.848925], [-4.29737, 4.51226, 9.848845], [-2.72672, 6.314875, 8.688558], [-1.931059, 3.794968, 8.673966], [-0.384549, 0.570557, 7.62379], [0.408341, 8.128152, 7.61294], [-2.760992, 4.877482, 6.360361], [-1.926297, 2.338702, 6.363752]]}}, {"cell": "(11-22) twin boundary with one Fe", "site": "in place of one Ru, 0.0 Å from site 4, with like sites only 2.63 Å apart, 12 neighbours at 2.62–2.74 Å and the next at 3.73, +2.9 µB", "energy_from_the_grain_eV": -0.086, "dft_version": "0.2.0", "k_mesh": [5, 5, 2], "energy_eV": -469846.4538685695, "stress_GPa": [[2.2502, -0.0012, -0.0001], [-0.0012, 1.3857, 0.1045], [-0.0001, 0.1045, 0.3868]], "total_site_moment_bohr_magnetons": 2.31, "start_made_by": "relaxation in the learned potential PET-OMat", "start_angstrom": {"symbols": ["Ru", "Ru", "Ru", "Ru", "Ru", "Ru", "Ru", "Ru", "Ru", "Ru", "Ru", "Ru", "Ru", "Ru", "Ru", "Ru", "Ru", "Ru", "Ru", "Ru", "Ru", "Ru", "Ru", "Ru", "Ru", "Ru", "Ru", "Ru", "Ru", "Ru", "Ru", "Ru", "Ru", "Ru", "Ru", "Ru", "Ru", "Ru", "Ru", "Ru", "Ru", "Ru", "Ru", "Ru", "Ru", "Ru", "Ru", "Ru", "Ru", "Ru", "Ru", "Ru", "Ru", "Ru", "Ru", "Ru", "Ru", "Ru", "Ru", "Ru", "Ru", "Ru", "Ru", "Ru", "Ru", "Ru", "Ru", "Ru", "Ru", "Ru", "Ru", "Ru", "Ru", "Fe", "Ru", "Ru", "Ru", "Ru", "Ru", "Ru"], "cell": [[4.682946, 5.046903, 0.0], [-4.682946, 5.046903, 0.0], [0.0, -1.429956, 23.09771]], "positions": [[1.942203, 5.600777, 18.013601], [-1.930838, 3.077414, 18.012244], [-0.403103, -0.153582, 19.088146], [0.413703, 2.36921, 19.086802], [1.951763, 4.170851, 20.270836], [-1.940769, 1.647497, 20.270472], [-0.384593, 3.450282, 21.391244], [0.395225, 0.926894, 21.391326], [-2.727071, 2.712204, 22.553176], [2.738154, 5.235572, 22.553096], [-0.38561, 8.479753, 0.579603], [0.396838, 5.956042, 0.578907], [1.95769, 2.694507, 1.741128], [-1.946261, 5.217958, 1.740848], [-0.389051, 7.020171, 2.862099], [-4.282753, 4.496857, 2.864218], [-2.74382, 6.299252, 4.043443], [2.756078, 3.775724, 4.04518], [-0.396787, 5.590546, 5.116545], [0.410718, 8.113109, 5.125311], [-0.404057, 6.33083, 16.760142], [0.414544, 3.8071, 16.760422], [1.943415, 5.598119, 15.509555], [2.749443, 3.074066, 15.509796], [-0.402276, 4.884725, 14.433172], [0.414464, 2.357669, 14.43031], [1.952873, 4.163258, 13.250457], [-1.944787, 1.640296, 13.247934], [-0.388345, 3.449981, 12.14091], [0.396464, 5.973306, 12.135855], [1.955297, 2.701171, 10.971702], [2.748865, 5.222049, 10.967716], [-0.378715, 1.971423, 9.862885], [0.396991, 4.511864, 9.868059], [1.940045, 6.310549, 8.687861], [2.762593, 3.788506, 8.692194], [-0.394486, 5.606184, 7.615147], [0.408443, 3.077779, 7.620888], [1.937031, 4.860835, 6.365613], [-1.927864, 7.383631, 6.367231], [-2.740637, 5.600684, 18.013601], [2.751454, 3.077639, 18.012708], [-0.402976, 4.893419, 19.088223], [0.413782, 7.416237, 19.087082], [-2.731083, 4.170614, 20.270575], [-1.940812, 6.694422, 20.270641], [4.298365, 3.450331, 21.391326], [0.395164, 5.973962, 21.391332], [1.955737, 2.712143, 22.553113], [-1.944553, 5.235703, 22.553007], [-0.385693, 3.432331, 0.579271], [0.397174, 0.908987, 0.578975], [1.956682, 7.741754, 1.741126], [2.73674, 5.218121, 1.740446], [-0.389843, 1.972813, 2.861127], [0.401088, 4.496137, 2.860268], [1.939213, 6.299237, 4.043999], [-1.92779, 3.775422, 4.043262], [-0.397923, 0.542357, 5.123442], [0.408457, 3.065865, 5.118052], [-0.404001, 1.283732, 16.758235], [-4.268039, 3.806869, 16.758846], [-2.738107, 5.596355, 15.510307], [-1.933978, 3.073915, 15.509011], [-0.405572, -0.160902, 14.433517], [0.413348, 7.409739, 14.432762], [-2.731221, 4.166688, 13.246423], [-1.939806, 6.687535, 13.250459], [-0.376518, 8.50118, 12.12166], [0.397086, 0.921479, 12.130401], [-2.746519, 2.714805, 10.96201], [-1.955984, 5.22297, 10.966078], [-0.380927, 7.053982, 9.871089], [-4.28293, 4.510682, 9.876381], [-2.762424, 6.298115, 8.69157], [-1.928727, 3.790166, 8.686723], [-0.385616, 0.540022, 7.63789], [0.409367, 8.142814, 7.634427], [-2.743107, 4.858746, 6.369922], [-1.923626, 2.332694, 6.368209]]}, "relaxed_by_dft_angstrom": {"symbols": ["Ru", "Ru", "Ru", "Ru", "Ru", "Ru", "Ru", "Ru", "Ru", "Ru", "Ru", "Ru", "Ru", "Ru", "Ru", "Ru", "Ru", "Ru", "Ru", "Ru", "Ru", "Ru", "Ru", "Ru", "Ru", "Ru", "Ru", "Ru", "Ru", "Ru", "Ru", "Ru", "Ru", "Ru", "Ru", "Ru", "Ru", "Ru", "Ru", "Ru", "Ru", "Ru", "Ru", "Ru", "Ru", "Ru", "Ru", "Ru", "Ru", "Ru", "Ru", "Ru", "Ru", "Ru", "Ru", "Ru", "Ru", "Ru", "Ru", "Ru", "Ru", "Ru", "Ru", "Ru", "Ru", "Ru", "Ru", "Ru", "Ru", "Ru", "Ru", "Ru", "Ru", "Fe", "Ru", "Ru", "Ru", "Ru", "Ru", "Ru"], "cell": [[4.682946, 5.046903, 0.0], [-4.682946, 5.046903, 0.0], [0.0, -1.429956, 23.09771]], "positions": [[1.942577, 5.601742, 18.015615], [-1.930158, 3.07717, 18.014722], [-0.403065, -0.153909, 19.08941], [0.413829, 2.369287, 19.089878], [1.952641, 4.171386, 20.271898], [-1.941517, 1.647774, 20.272561], [-0.38424, 3.451005, 21.390432], [0.395185, 0.927716, 21.390998], [-2.72723, 2.714088, 22.552468], [2.737694, 5.23674, 22.552476], [-0.385625, 8.481529, 0.577767], [0.396524, 5.957289, 0.576337], [1.957654, 2.697053, 1.737863], [-1.947263, 5.219816, 1.738092], [-0.388363, 7.022801, 2.856071], [-4.285104, 4.500468, 2.862331], [-2.743488, 6.302218, 4.037182], [2.754189, 3.777149, 4.040042], [-0.395974, 5.593935, 5.112167], [0.410492, 8.115519, 5.121557], [-0.402927, 6.328747, 16.765294], [0.413331, 3.804789, 16.765595], [1.943195, 5.594744, 15.512307], [2.748095, 3.068395, 15.515279], [-0.403446, 4.880349, 14.440207], [0.414605, 2.359721, 14.431819], [1.953018, 4.160751, 13.255584], [-1.94417, 1.634621, 13.255901], [-0.388062, 3.443361, 12.146645], [0.394992, 5.972227, 12.134072], [1.956539, 2.702019, 10.972698], [2.735729, 5.218879, 10.972674], [-0.38363, 1.989064, 9.85997], [0.398715, 4.510651, 9.866709], [1.937096, 6.31008, 8.68356], [2.758192, 3.792704, 8.69175], [-0.395585, 5.604626, 7.605384], [0.414302, 3.076708, 7.616697], [1.936069, 4.865058, 6.355532], [-1.929123, 7.390694, 6.356287], [-2.73991, 5.601387, 18.015457], [2.750446, 3.078161, 18.014647], [-0.402104, 4.893132, 19.090447], [0.413641, 7.416807, 19.09077], [-2.730132, 4.170385, 20.271525], [-1.941666, 6.694456, 20.272356], [4.298668, 3.450996, 21.391005], [0.395633, 5.975143, 21.391251], [1.955257, 2.71333, 22.55224], [-1.944277, 5.236939, 22.551741], [-0.385712, 3.433649, 0.577279], [0.397024, 0.910414, 0.577115], [1.95564, 7.743598, 1.738727], [2.737013, 5.220944, 1.736558], [-0.389258, 1.975835, 2.854643], [0.399768, 4.499291, 2.856889], [1.939046, 6.30116, 4.037732], [-1.926574, 3.778152, 4.036884], [-0.399671, 0.545652, 5.117813], [0.405626, 3.069821, 5.111218], [-0.402339, 1.280217, 16.764902], [-4.269301, 3.806525, 16.764019], [-2.737606, 5.590204, 15.515568], [-1.935264, 3.068803, 15.513713], [-0.406112, -0.165717, 14.441613], [0.416307, 7.405274, 14.442161], [-2.730025, 4.163873, 13.250027], [-1.942049, 6.679195, 13.257429], [-0.382838, 8.484039, 12.13899], [0.400786, 0.923162, 12.141773], [-2.739394, 2.699339, 10.978226], [-1.949763, 5.223308, 10.97954], [-0.384471, 7.031972, 9.873804], [-4.279389, 4.515079, 9.879417], [-2.753074, 6.313243, 8.681443], [-1.922752, 3.786803, 8.676508], [-0.390475, 0.543767, 7.623106], [0.414963, 8.14266, 7.623776], [-2.742686, 4.863995, 6.36495], [-1.921772, 2.340185, 6.362479]]}}, {"cell": "(11-22) twin boundary with one Fe", "site": "in place of one Ru, 0.0 Å from site 4, with like sites only 2.63 Å apart, 12 neighbours at 2.63–2.72 Å and the next at 3.72, +2.9 µB", "energy_from_the_grain_eV": -0.048, "dft_version": "0.2.0", "k_mesh": [5, 5, 2], "energy_eV": -469846.41614193935, "stress_GPa": [[2.2693, 0.0065, -0.0167], [0.0065, 1.3914, 0.1312], [-0.0167, 0.1312, 0.2909]], "total_site_moment_bohr_magnetons": 2.28, "start_made_by": "relaxation in the learned potential PET-OMat", "start_angstrom": {"symbols": ["Ru", "Ru", "Ru", "Ru", "Ru", "Ru", "Ru", "Ru", "Ru", "Ru", "Ru", "Ru", "Ru", "Ru", "Ru", "Ru", "Ru", "Ru", "Ru", "Ru", "Ru", "Ru", "Ru", "Ru", "Ru", "Ru", "Ru", "Ru", "Ru", "Ru", "Ru", "Ru", "Ru", "Ru", "Ru", "Ru", "Ru", "Ru", "Ru", "Ru", "Ru", "Ru", "Ru", "Ru", "Ru", "Ru", "Ru", "Ru", "Ru", "Ru", "Ru", "Ru", "Ru", "Ru", "Ru", "Ru", "Ru", "Ru", "Ru", "Ru", "Ru", "Ru", "Ru", "Ru", "Ru", "Ru", "Ru", "Ru", "Ru", "Ru", "Ru", "Fe", "Ru", "Ru", "Ru", "Ru", "Ru", "Ru", "Ru", "Ru"], "cell": [[4.682946, 5.046903, 0.0], [-4.682946, 5.046903, 0.0], [0.0, -1.429956, 23.09771]], "positions": [[1.941869, 5.602166, 18.012939], [-1.931346, 3.079351, 18.011641], [-0.403222, -0.151863, 19.08707], [0.413716, 2.371207, 19.085483], [1.951566, 4.172972, 20.269172], [-1.941067, 1.649954, 20.268995], [-0.384885, 3.452745, 21.389648], [0.394876, 0.929418, 21.389673], [-2.727608, 2.714886, 22.55136], [2.7379, 5.238372, 22.551255], [-0.386228, 8.482574, 0.577135], [0.3965, 5.959028, 0.576739], [1.956622, 2.697788, 1.738933], [-1.946576, 5.221081, 1.738661], [-0.390019, 7.024206, 2.858947], [-4.282751, 4.500725, 2.858446], [-2.744683, 6.302443, 4.041474], [2.755462, 3.779031, 4.041727], [-0.397685, 5.593894, 5.115811], [0.407497, 8.117658, 5.117339], [-0.403222, 6.330833, 16.760182], [0.414879, 3.807096, 16.758867], [1.946282, 5.59294, 15.509429], [2.749422, 3.065908, 15.505849], [-0.404169, 4.888415, 14.432431], [0.413436, 2.36042, 14.436419], [1.95239, 4.158106, 13.252151], [-1.942281, 1.63489, 13.246422], [-0.403587, 3.457586, 12.140091], [0.39012, 5.968826, 12.141823], [1.964449, 2.67838, 10.973054], [2.736827, 5.220773, 10.977531], [-0.385538, 1.983657, 9.872443], [0.390877, 4.508341, 9.876399], [1.936908, 6.309332, 8.688944], [2.75736, 3.785557, 8.696277], [-0.397354, 5.59103, 7.619187], [0.412764, 3.069406, 7.616518], [1.939167, 4.862997, 6.368829], [-1.927636, 7.383796, 6.369247], [-2.740978, 5.602563, 18.011801], [2.751587, 3.07918, 18.01137], [-0.403195, 4.895087, 19.087053], [0.413493, 7.41798, 19.085844], [-2.731593, 4.173185, 20.26907], [-1.941191, 6.696634, 20.269202], [4.29802, 3.452783, 21.389615], [0.394921, 5.976358, 21.389668], [1.955343, 2.714883, 22.551352], [-1.945035, 5.238385, 22.551087], [-0.38618, 3.435643, 0.576951], [0.396443, 0.91212, 0.576874], [1.95666, 7.744758, 1.739111], [2.736229, 5.221184, 1.73883], [-0.390431, 1.977702, 2.859283], [0.400219, 4.500676, 2.858223], [1.937894, 6.302266, 4.041971], [-1.928262, 3.77933, 4.042291], [-0.397902, 0.548044, 5.115131], [0.409843, 3.071342, 5.116125], [-0.404807, 1.285374, 16.759123], [-4.268615, 3.807208, 16.758236], [-2.739084, 5.592457, 15.509592], [-1.93438, 3.071825, 15.508223], [-0.403879, -0.162831, 14.43602], [0.417524, 7.40877, 14.436908], [-2.718957, 4.162163, 13.23222], [-1.94016, 6.678068, 13.241787], [-0.384541, 8.494861, 12.144868], [0.406144, 0.920839, 12.142071], [-2.717751, 2.716413, 10.980561], [-1.94395, 5.21825, 10.975701], [-0.405488, 7.018596, 9.875833], [-4.272758, 4.510128, 9.877263], [-2.735181, 6.306459, 8.707702], [-1.925221, 3.788085, 8.698058], [-0.395826, 0.54883, 7.616169], [0.407518, 8.118592, 7.616608], [-2.745062, 4.862585, 6.367953], [-1.925536, 2.341433, 6.37327]]}, "relaxed_by_dft_angstrom": {"symbols": ["Ru", "Ru", "Ru", "Ru", "Ru", "Ru", "Ru", "Ru", "Ru", "Ru", "Ru", "Ru", "Ru", "Ru", "Ru", "Ru", "Ru", "Ru", "Ru", "Ru", "Ru", "Ru", "Ru", "Ru", "Ru", "Ru", "Ru", "Ru", "Ru", "Ru", "Ru", "Ru", "Ru", "Ru", "Ru", "Ru", "Ru", "Ru", "Ru", "Ru", "Ru", "Ru", "Ru", "Ru", "Ru", "Ru", "Ru", "Ru", "Ru", "Ru", "Ru", "Ru", "Ru", "Ru", "Ru", "Ru", "Ru", "Ru", "Ru", "Ru", "Ru", "Ru", "Ru", "Ru", "Ru", "Ru", "Ru", "Ru", "Ru", "Ru", "Ru", "Fe", "Ru", "Ru", "Ru", "Ru", "Ru", "Ru", "Ru", "Ru"], "cell": [[4.682946, 5.046903, 0.0], [-4.682946, 5.046903, 0.0], [0.0, -1.429956, 23.09771]], "positions": [[1.941271, 5.600116, 18.017016], [-1.931329, 3.078432, 18.016476], [-0.402696, -0.153365, 19.089536], [0.414269, 2.369783, 19.089063], [1.953411, 4.170938, 20.2712], [-1.941967, 1.647836, 20.271513], [-0.384617, 3.451914, 21.390399], [0.395441, 0.928436, 21.389802], [-2.72746, 2.713924, 22.550816], [2.738071, 5.238035, 22.551576], [-0.386351, 8.481817, 0.57639], [0.396557, 5.958468, 0.575719], [1.95642, 2.697118, 1.736666], [-1.946428, 5.219729, 1.736989], [-0.388527, 7.025074, 2.85528], [-4.283391, 4.501436, 2.855817], [-2.742665, 6.302271, 4.037211], [2.755352, 3.779627, 4.036107], [-0.398491, 5.592713, 5.112067], [0.404481, 8.11805, 5.115875], [-0.401698, 6.32766, 16.766776], [0.413793, 3.804399, 16.762438], [1.947994, 5.592279, 15.5162], [2.748493, 3.066373, 15.507083], [-0.403361, 4.890276, 14.43807], [0.413508, 2.35803, 14.445683], [1.951983, 4.155557, 13.256397], [-1.942214, 1.637252, 13.244187], [-0.397129, 3.442999, 12.150199], [0.39086, 5.969577, 12.153263], [1.964049, 2.691122, 10.970747], [2.737756, 5.22137, 10.977436], [-0.386987, 1.984223, 9.87112], [0.396416, 4.508971, 9.866211], [1.936661, 6.309331, 8.683956], [2.755859, 3.783147, 8.6979], [-0.396675, 5.596911, 7.614827], [0.408263, 3.077155, 7.606825], [1.941405, 4.866449, 6.361101], [-1.927022, 7.386532, 6.358991], [-2.738429, 5.601561, 18.013368], [2.752149, 3.078047, 18.014213], [-0.402937, 4.893329, 19.09065], [0.413543, 7.417582, 19.089364], [-2.730812, 4.172009, 20.271823], [-1.942212, 6.694909, 20.271968], [4.298482, 3.451657, 21.390324], [0.395672, 5.974632, 21.390423], [1.955441, 2.71441, 22.551376], [-1.945023, 5.237775, 22.55124], [-0.385935, 3.434242, 0.575151], [0.396483, 0.911359, 0.576643], [1.956525, 7.744527, 1.73741], [2.736093, 5.221002, 1.737288], [-0.389872, 1.978662, 2.856239], [0.398913, 4.501055, 2.855401], [1.936881, 6.30329, 4.039551], [-1.927031, 3.77874, 4.035519], [-0.399815, 0.548088, 5.112262], [0.412323, 3.070938, 5.108477], [-0.404567, 1.283504, 16.76265], [-4.269824, 3.803928, 16.765232], [-2.741567, 5.592188, 15.51603], [-1.930537, 3.06926, 15.515888], [-0.404819, -0.160964, 14.442396], [0.415833, 7.40514, 14.445221], [-2.72008, 4.147946, 13.248373], [-1.935199, 6.682637, 13.252513], [-0.383742, 8.498227, 12.146912], [0.397384, 0.916616, 12.146545], [-2.722824, 2.701545, 10.985254], [-1.944171, 5.221875, 10.973866], [-0.401343, 7.03514, 9.86564], [-4.282297, 4.515345, 9.875189], [-2.739784, 6.321429, 8.688483], [-1.9232, 3.785233, 8.682506], [-0.396397, 0.550313, 7.613424], [0.411161, 8.125612, 7.610435], [-2.744734, 4.864941, 6.359568], [-1.926129, 2.344439, 6.373816]]}}, {"cell": "clean Σ7(0001) twist boundary", "k_mesh": [5, 5, 1], "energy_eV": -494812.4085025816, "stress_GPa": [[0.6578, 0.0154, 0.0758], [0.0154, 0.58, 0.4806], [0.0758, 0.4806, -0.583]], "total_site_moment_bohr_magnetons": 0.0, "start_made_by": "relaxation in the learned potential PET-OMat", "start_angstrom": {"symbols": ["Ru", "Ru", "Ru", "Ru", "Ru", "Ru", "Ru", "Ru", "Ru", "Ru", "Ru", "Ru", "Ru", "Ru", "Ru", "Ru", "Ru", "Ru", "Ru", "Ru", "Ru", "Ru", "Ru", "Ru", "Ru", "Ru", "Ru", "Ru", "Ru", "Ru", "Ru", "Ru", "Ru", "Ru", "Ru", "Ru", "Ru", "Ru", "Ru", "Ru", "Ru", "Ru", "Ru", "Ru", "Ru", "Ru", "Ru", "Ru", "Ru", "Ru", "Ru", "Ru", "Ru", "Ru", "Ru", "Ru", "Ru", "Ru", "Ru", "Ru", "Ru", "Ru", "Ru", "Ru", "Ru", "Ru", "Ru", "Ru", "Ru", "Ru", "Ru", "Ru", "Ru", "Ru", "Ru", "Ru", "Ru", "Ru", "Ru", "Ru", "Ru", "Ru", "Ru", "Ru"], "cell": [[6.75925, 2.341473, 0.0], [1.35185, 7.024419, 0.0], [0.225308, 2.809767, 25.827049]], "positions": [[0.902868, 3.211576, 22.634739], [6.273424, 4.771866, 20.570507], [2.272997, 5.568204, 22.641307], [0.995891, 4.755861, 20.528429], [3.634771, 7.895809, 22.659712], [2.262351, 7.191777, 20.583], [4.953037, 10.230827, 22.644286], [3.587868, 9.466134, 20.482817], [4.951775, 5.563034, 22.679891], [3.578474, 4.743721, 20.551294], [6.321469, 7.865378, 22.657082], [4.992962, 7.099325, 20.512741], [7.659033, 10.244788, 22.645814], [6.302421, 9.418321, 20.603267], [0.686711, 0.401295, 1.081702], [7.665914, 11.79725, 24.779835], [2.037118, 2.747386, 1.080806], [0.915997, 4.772589, 24.774962], [3.38613, 5.085299, 1.077103], [2.259016, 7.119687, 24.779676], [4.741876, 7.427949, 1.081066], [3.609691, 9.457248, 24.762253], [4.742724, 2.742212, 1.099537], [3.611227, 4.769961, 24.778631], [6.094287, 5.078427, 1.082655], [4.96678, 7.113478, 24.78574], [7.437415, 7.425723, 1.085965], [6.316775, 9.451075, 24.780367], [2.073836, 7.429092, 5.292091], [7.447708, 8.988986, 3.225661], [2.058842, 2.777042, 5.256673], [0.695641, 1.953935, 3.215358], [3.355308, 5.101786, 5.345286], [2.030174, 4.332796, 3.208727], [4.771797, 7.448068, 5.310386], [3.399852, 6.637977, 3.18046], [4.764372, 2.740607, 5.386003], [3.401707, 1.964692, 3.215275], [6.095573, 5.000514, 5.281654], [4.718445, 4.304192, 3.206577], [7.356886, 7.44464, 5.325313], [6.078654, 6.628881, 3.219114], [1.527866, 5.028132, 16.110754], [6.664718, 7.181141, 18.223745], [4.035603, 4.066397, 16.116173], [2.498455, 3.848061, 18.25843], [7.931295, 10.066205, 16.132493], [6.378504, 9.893301, 18.171444], [3.668701, 6.715937, 16.137154], [2.118374, 6.446765, 18.192878], [6.184978, 5.710265, 16.138042], [4.672639, 5.524188, 18.300774], [3.288831, 9.412189, 16.096887], [0.430285, 2.116533, 18.216664], [5.777623, 8.407314, 16.131516], [4.251338, 8.155354, 18.227038], [1.547048, 5.052375, 11.862162], [6.749485, 7.171768, 13.999498], [4.0543, 4.053639, 11.860983], [2.508498, 3.827598, 13.985798], [7.913766, 10.072383, 11.869683], [6.371462, 9.851587, 13.999765], [3.662779, 6.722991, 11.852136], [2.12053, 6.497933, 13.99763], [6.176185, 5.726581, 11.863688], [4.634583, 5.501326, 14.008517], [1.924368, 2.37216, 11.861516], [0.383234, 2.151433, 13.992624], [5.788143, 8.395804, 11.874574], [4.242523, 8.169536, 14.001038], [1.635983, 5.043784, 7.643166], [6.769664, 7.19568, 9.746989], [4.04586, 4.058929, 7.639888], [2.518893, 3.815795, 9.731402], [7.87046, 10.105978, 7.635613], [5.010824, 2.811502, 9.765272], [3.630803, 6.701983, 7.554616], [2.112703, 6.516207, 9.725546], [6.170389, 5.782035, 7.66414], [4.627182, 5.50647, 9.725727], [1.912656, 2.330351, 7.690208], [0.361871, 2.15711, 9.729363], [5.796156, 8.373907, 7.608014], [4.259148, 8.157594, 9.742872]]}, "relaxed_by_dft_angstrom": {"symbols": ["Ru", "Ru", "Ru", "Ru", "Ru", "Ru", "Ru", "Ru", "Ru", "Ru", "Ru", "Ru", "Ru", "Ru", "Ru", "Ru", "Ru", "Ru", "Ru", "Ru", "Ru", "Ru", "Ru", "Ru", "Ru", "Ru", "Ru", "Ru", "Ru", "Ru", "Ru", "Ru", "Ru", "Ru", "Ru", "Ru", "Ru", "Ru", "Ru", "Ru", "Ru", "Ru", "Ru", "Ru", "Ru", "Ru", "Ru", "Ru", "Ru", "Ru", "Ru", "Ru", "Ru", "Ru", "Ru", "Ru", "Ru", "Ru", "Ru", "Ru", "Ru", "Ru", "Ru", "Ru", "Ru", "Ru", "Ru", "Ru", "Ru", "Ru", "Ru", "Ru", "Ru", "Ru", "Ru", "Ru", "Ru", "Ru", "Ru", "Ru", "Ru", "Ru", "Ru", "Ru"], "cell": [[6.75925, 2.341473, 0.0], [1.35185, 7.024419, 0.0], [0.225308, 2.809767, 25.827049]], "positions": [[0.908792, 3.205476, 22.630252], [6.289533, 4.764894, 20.567296], [2.272858, 5.557547, 22.635755], [0.986373, 4.737231, 20.539075], [3.629604, 7.889319, 22.662644], [2.272736, 7.161603, 20.574546], [4.957556, 10.221301, 22.638516], [3.597254, 9.46409, 20.501941], [4.958827, 5.553173, 22.67764], [3.583399, 4.739599, 20.54551], [6.322589, 7.866634, 22.65319], [4.987436, 7.086538, 20.51908], [7.662405, 10.235023, 22.640287], [6.300674, 9.409823, 20.586335], [0.688528, 0.401273, 1.095444], [7.66629, 11.79822, 24.766783], [2.039298, 2.750667, 1.087625], [0.918363, 4.769259, 24.771678], [3.388663, 5.08893, 1.098839], [2.262864, 7.117142, 24.771539], [4.740085, 7.43395, 1.097937], [3.609862, 9.453592, 24.751876], [4.745325, 2.746498, 1.110454], [3.615456, 4.765013, 24.762643], [6.093595, 5.081548, 1.091955], [4.967098, 7.110065, 24.763826], [7.437149, 7.429977, 1.088748], [6.317033, 9.448626, 24.774463], [2.062757, 7.436791, 5.297872], [7.445714, 8.995305, 3.231039], [2.064392, 2.788939, 5.275507], [0.695929, 1.963811, 3.220875], [3.366294, 5.114991, 5.339251], [2.032436, 4.332841, 3.21257], [4.76922, 7.453279, 5.315918], [3.395908, 6.647746, 3.182224], [4.759841, 2.743291, 5.36512], [3.399234, 1.97564, 3.221279], [6.088373, 5.031912, 5.288662], [4.727035, 4.310366, 3.203161], [7.369325, 7.462649, 5.316503], [6.082201, 6.64078, 3.224191], [1.530126, 5.043136, 16.115482], [6.673588, 7.184978, 18.225622], [4.039669, 4.070057, 16.118487], [2.489797, 3.851593, 18.252466], [7.925754, 10.073951, 16.134712], [6.375124, 9.906801, 18.189666], [3.66809, 6.725406, 16.140739], [2.125283, 6.468551, 18.201953], [6.18271, 5.722132, 16.143165], [4.661313, 5.544233, 18.273199], [3.285354, 9.416169, 16.100107], [0.416734, 2.141605, 18.21412], [5.780229, 8.416187, 16.133762], [4.257736, 8.169572, 18.232619], [1.549224, 5.049625, 11.85374], [6.744457, 7.173854, 14.006943], [4.054473, 4.050647, 11.844917], [2.507241, 3.82872, 14.003605], [7.910844, 10.067573, 11.860994], [6.368734, 9.854477, 14.011397], [3.661501, 6.720672, 11.840802], [2.120823, 6.497823, 14.005657], [6.172593, 5.725614, 11.855891], [4.633011, 5.502563, 14.019895], [1.923936, 2.368489, 11.849815], [0.383732, 2.155296, 13.99988], [5.786143, 8.393932, 11.855855], [4.23963, 8.171379, 14.016644], [1.622238, 5.03875, 7.640122], [6.764555, 7.179211, 9.741753], [4.036976, 4.044691, 7.632622], [2.513121, 3.805672, 9.728886], [7.878681, 10.081303, 7.640669], [5.010843, 2.807336, 9.762901], [3.637635, 6.68282, 7.584277], [2.112224, 6.502581, 9.719521], [6.159208, 5.759993, 7.656279], [4.624528, 5.495915, 9.721134], [1.912095, 2.314523, 7.671173], [0.364678, 2.149043, 9.725783], [5.803502, 8.370088, 7.613211], [4.252063, 8.153317, 9.739669]]}}, {"cell": "Σ7(0001) twist boundary with one Fe", "site": "in place of one Ru, 0.1 Å from site 4, 11 neighbours at 2.58–2.79 Å and the next at 3.24, +3.1 µB", "energy_from_the_grain_eV": -0.339, "dft_version": "0.2.0", "k_mesh": [5, 5, 1], "energy_eV": -493407.4961578422, "stress_GPa": [[1.0543, 0.0025, 0.096], [0.0025, 0.7377, 0.4334], [0.096, 0.4334, -0.1789]], "total_site_moment_bohr_magnetons": 3.1, "start_made_by": "relaxation in the learned potential PET-OMat", "start_angstrom": {"symbols": ["Ru", "Ru", "Ru", "Ru", "Ru", "Ru", "Ru", "Ru", "Ru", "Fe", "Ru", "Ru", "Ru", "Ru", "Ru", "Ru", "Ru", "Ru", "Ru", "Ru", "Ru", "Ru", "Ru", "Ru", "Ru", "Ru", "Ru", "Ru", "Ru", "Ru", "Ru", "Ru", "Ru", "Ru", "Ru", "Ru", "Ru", "Ru", "Ru", "Ru", "Ru", "Ru", "Ru", "Ru", "Ru", "Ru", "Ru", "Ru", "Ru", "Ru", "Ru", "Ru", "Ru", "Ru", "Ru", "Ru", "Ru", "Ru", "Ru", "Ru", "Ru", "Ru", "Ru", "Ru", "Ru", "Ru", "Ru", "Ru", "Ru", "Ru", "Ru", "Ru", "Ru", "Ru", "Ru", "Ru", "Ru", "Ru", "Ru", "Ru", "Ru", "Ru", "Ru", "Ru"], "cell": [[6.75925, 2.341473, 0.0], [1.35185, 7.024419, 0.0], [0.225308, 2.809767, 25.827049]], "positions": [[0.919325, 3.208601, 22.621802], [6.273325, 4.750883, 20.566309], [2.297975, 5.552827, 22.628583], [1.03854, 4.745678, 20.52611], [3.644619, 7.887424, 22.663558], [2.303294, 7.162728, 20.569606], [4.963747, 10.235224, 22.624382], [3.605021, 9.475102, 20.509812], [4.95708, 5.544785, 22.663915], [3.608866, 4.73579, 20.568911], [6.338345, 7.863551, 22.651642], [5.003569, 7.075229, 20.524265], [7.673255, 10.227941, 22.633986], [6.299905, 9.407525, 20.586627], [0.697969, 0.399172, 1.092315], [7.676004, 11.79681, 24.760545], [2.04944, 2.748711, 1.086424], [0.929901, 4.767612, 24.769305], [3.398233, 5.086736, 1.096397], [2.273014, 7.1149, 24.76799], [4.749708, 7.432085, 1.095876], [3.620344, 9.452547, 24.748325], [4.754937, 2.744563, 1.108428], [3.626216, 4.762864, 24.757176], [6.103398, 5.079834, 1.091145], [4.980046, 7.107484, 24.760765], [7.446216, 7.428245, 1.085474], [6.326305, 9.447017, 24.768699], [2.069323, 7.434928, 5.300927], [7.454234, 8.993207, 3.231256], [2.074144, 2.785567, 5.277899], [0.705213, 1.961172, 3.22125], [3.374056, 5.113181, 5.34143], [2.041191, 4.330483, 3.213918], [4.777284, 7.449313, 5.319262], [3.404495, 6.64602, 3.182258], [4.76794, 2.743103, 5.370165], [3.408807, 1.972664, 3.221707], [6.098378, 5.029129, 5.291732], [4.736343, 4.308424, 3.204642], [7.378593, 7.460001, 5.317141], [6.090982, 6.638676, 3.224127], [1.525302, 5.043118, 16.127378], [6.666945, 7.186762, 18.244086], [4.031899, 4.075029, 16.132552], [2.501539, 3.86216, 18.291014], [7.919076, 10.07591, 16.146955], [6.369191, 9.91408, 18.201679], [3.659616, 6.725803, 16.154789], [2.111298, 6.469241, 18.214935], [6.170959, 5.72651, 16.16357], [4.644867, 5.533219, 18.308881], [3.281945, 9.424892, 16.124032], [0.405416, 2.145658, 18.223136], [5.773407, 8.417235, 16.149566], [4.248989, 8.163653, 18.248612], [1.542822, 5.053684, 11.864916], [6.7376, 7.176372, 14.020677], [4.048285, 4.054393, 11.855815], [2.50052, 3.83142, 14.01623], [7.904841, 10.071803, 11.872731], [6.361146, 9.858195, 14.024785], [3.655511, 6.725018, 11.851714], [2.114299, 6.501062, 14.019268], [6.166537, 5.729645, 11.867141], [4.626669, 5.50617, 14.032471], [1.917413, 2.372288, 11.861265], [0.37785, 2.160189, 14.014928], [5.779622, 8.397669, 11.867209], [4.231728, 8.175307, 14.031858], [1.617187, 5.043729, 7.648057], [6.758752, 7.183268, 9.749491], [4.031901, 4.046872, 7.640421], [2.507475, 3.809965, 9.73785], [7.874971, 10.085836, 7.645204], [5.006122, 2.811591, 9.772193], [3.634039, 6.687992, 7.589043], [2.106779, 6.507339, 9.728684], [6.152205, 5.765171, 7.661824], [4.618862, 5.499838, 9.729797], [1.906087, 2.320318, 7.678238], [0.358435, 2.153241, 9.73443], [5.797583, 8.374068, 7.620732], [4.245899, 8.157836, 9.747795]]}, "relaxed_by_dft_angstrom": {"symbols": ["Ru", "Ru", "Ru", "Ru", "Ru", "Ru", "Ru", "Ru", "Ru", "Fe", "Ru", "Ru", "Ru", "Ru", "Ru", "Ru", "Ru", "Ru", "Ru", "Ru", "Ru", "Ru", "Ru", "Ru", "Ru", "Ru", "Ru", "Ru", "Ru", "Ru", "Ru", "Ru", "Ru", "Ru", "Ru", "Ru", "Ru", "Ru", "Ru", "Ru", "Ru", "Ru", "Ru", "Ru", "Ru", "Ru", "Ru", "Ru", "Ru", "Ru", "Ru", "Ru", "Ru", "Ru", "Ru", "Ru", "Ru", "Ru", "Ru", "Ru", "Ru", "Ru", "Ru", "Ru", "Ru", "Ru", "Ru", "Ru", "Ru", "Ru", "Ru", "Ru", "Ru", "Ru", "Ru", "Ru", "Ru", "Ru", "Ru", "Ru", "Ru", "Ru", "Ru", "Ru"], "cell": [[6.75925, 2.341473, 0.0], [1.35185, 7.024419, 0.0], [0.225308, 2.809767, 25.827049]], "positions": [[0.924983, 3.21183, 22.630037], [6.294593, 4.757931, 20.572477], [2.291186, 5.558616, 22.652983], [0.997676, 4.748747, 20.538595], [3.645345, 7.887142, 22.660896], [2.289801, 7.182856, 20.573546], [4.96151, 10.234398, 22.63988], [3.583558, 9.452836, 20.495048], [4.953846, 5.549246, 22.67432], [3.633024, 4.74332, 20.508585], [6.336372, 7.865741, 22.667682], [5.021616, 7.100895, 20.528064], [7.668743, 10.234801, 22.643408], [6.320136, 9.396427, 20.593456], [0.699367, 0.399187, 1.088881], [7.678038, 11.799805, 24.766866], [2.0503, 2.750783, 1.094227], [0.927844, 4.767484, 24.784147], [3.398745, 5.087364, 1.0961], [2.271631, 7.116884, 24.776739], [4.751235, 7.433426, 1.101206], [3.619649, 9.45007, 24.758132], [4.756512, 2.744802, 1.112692], [3.624081, 4.764076, 24.757991], [6.104415, 5.082017, 1.097617], [4.976532, 7.109319, 24.77501], [7.447159, 7.431044, 1.085906], [6.326279, 9.448332, 24.777035], [2.073404, 7.437252, 5.302177], [7.457593, 8.995649, 3.234563], [2.080394, 2.790245, 5.284214], [0.709281, 1.963588, 3.226722], [3.378713, 5.114662, 5.341634], [2.04178, 4.333224, 3.218957], [4.781681, 7.451338, 5.324179], [3.406037, 6.647257, 3.186419], [4.775413, 2.745383, 5.373599], [3.409926, 1.97427, 3.218053], [6.102212, 5.029964, 5.291455], [4.737562, 4.309006, 3.211195], [7.380522, 7.463992, 5.319514], [6.092851, 6.639929, 3.230283], [1.522397, 5.046949, 16.118706], [6.671687, 7.180549, 18.238402], [4.032586, 4.070723, 16.130299], [2.487036, 3.847672, 18.265307], [7.917978, 10.072686, 16.147218], [6.365649, 9.907676, 18.21069], [3.653994, 6.726497, 16.151009], [2.109718, 6.461934, 18.221417], [6.173502, 5.722737, 16.151321], [4.652933, 5.537851, 18.275754], [3.281196, 9.423171, 16.1152], [0.408936, 2.143347, 18.223672], [5.775126, 8.416572, 16.141973], [4.254029, 8.160419, 18.239686], [1.541673, 5.051946, 11.861818], [6.737552, 7.176345, 14.014146], [4.047584, 4.052174, 11.854885], [2.5006, 3.830753, 14.01088], [7.904323, 10.070063, 11.869074], [6.360972, 9.858863, 14.0217], [3.65443, 6.723101, 11.848723], [2.113558, 6.500614, 14.014203], [6.165317, 5.727462, 11.865243], [4.624238, 5.505328, 14.027212], [1.915925, 2.370083, 11.859638], [0.376197, 2.157146, 14.00923], [5.778867, 8.396247, 11.863917], [4.231253, 8.173466, 14.028408], [1.616897, 5.040973, 7.646059], [6.75802, 7.181707, 9.747867], [4.030461, 4.044866, 7.641781], [2.504471, 3.806243, 9.735454], [7.871774, 10.081579, 7.645474], [5.003611, 2.810373, 9.770832], [3.633819, 6.686541, 7.588793], [2.105135, 6.505033, 9.726537], [6.148923, 5.764808, 7.662666], [4.617467, 5.49804, 9.728265], [1.902792, 2.314603, 7.674997], [0.356738, 2.151004, 9.732521], [5.795558, 8.371547, 7.61975], [4.244704, 8.156454, 9.746823]]}}, {"cell": "Σ7(0001) twist boundary with one Fe", "site": "in place of one Ru, 0.1 Å from site 2, 10 neighbours at 2.43–2.78 Å and the next at 3.19, +2.9 µB", "energy_from_the_grain_eV": -0.338, "dft_version": "0.2.0", "k_mesh": [5, 5, 1], "energy_eV": -493407.49498892616, "stress_GPa": [[0.9355, 0.0604, 0.1253], [0.0604, 0.8438, 0.6206], [0.1253, 0.6206, -0.1346]], "total_site_moment_bohr_magnetons": 2.65, "start_made_by": "relaxation in the learned potential PET-OMat", "start_angstrom": {"symbols": ["Ru", "Ru", "Ru", "Ru", "Ru", "Ru", "Ru", "Ru", "Ru", "Ru", "Ru", "Ru", "Ru", "Fe", "Ru", "Ru", "Ru", "Ru", "Ru", "Ru", "Ru", "Ru", "Ru", "Ru", "Ru", "Ru", "Ru", "Ru", "Ru", "Ru", "Ru", "Ru", "Ru", "Ru", "Ru", "Ru", "Ru", "Ru", "Ru", "Ru", "Ru", "Ru", "Ru", "Ru", "Ru", "Ru", "Ru", "Ru", "Ru", "Ru", "Ru", "Ru", "Ru", "Ru", "Ru", "Ru", "Ru", "Ru", "Ru", "Ru", "Ru", "Ru", "Ru", "Ru", "Ru", "Ru", "Ru", "Ru", "Ru", "Ru", "Ru", "Ru", "Ru", "Ru", "Ru", "Ru", "Ru", "Ru", "Ru", "Ru", "Ru", "Ru", "Ru", "Ru"], "cell": [[6.75925, 2.341473, 0.0], [1.35185, 7.024419, 0.0], [0.225308, 2.809767, 25.827049]], "positions": [[0.911524, 3.198884, 22.621073], [6.282824, 4.734232, 20.559489], [2.280419, 5.549751, 22.626288], [0.975467, 4.734817, 20.540098], [3.634716, 7.887408, 22.65458], [2.263282, 7.149792, 20.57571], [4.979773, 10.21038, 22.628207], [3.626769, 9.471466, 20.50957], [4.967744, 5.549406, 22.669034], [3.605317, 4.716563, 20.536536], [6.32906, 7.884934, 22.631929], [4.998638, 7.107625, 20.521431], [7.655994, 10.220634, 22.632717], [6.299506, 9.400378, 20.625213], [0.6948, 0.398947, 1.092424], [7.673239, 11.795289, 24.759382], [2.045095, 2.747852, 1.08283], [0.923675, 4.765328, 24.762254], [3.395759, 5.086543, 1.094032], [2.269832, 7.113091, 24.76642], [4.746486, 7.43141, 1.094379], [3.61614, 9.450956, 24.745081], [4.751735, 2.74383, 1.1056], [3.621528, 4.762166, 24.755385], [6.100361, 5.078717, 1.08815], [4.97528, 7.107572, 24.756199], [7.443735, 7.427365, 1.08524], [6.323695, 9.44485, 24.766689], [2.067428, 7.4352, 5.300021], [7.451602, 8.993192, 3.230102], [2.071004, 2.785997, 5.276783], [0.702295, 1.961414, 3.22007], [3.372017, 5.113445, 5.34108], [2.039112, 4.330142, 3.212152], [4.775409, 7.450602, 5.317981], [3.402032, 6.645777, 3.18103], [4.766017, 2.742958, 5.368888], [3.405814, 1.973197, 3.22008], [6.0955, 5.030365, 5.290459], [4.733574, 4.308157, 3.202674], [7.376476, 7.460194, 5.317047], [6.088436, 6.638525, 3.222977], [1.52876, 5.050425, 16.126041], [6.673354, 7.189313, 18.235531], [4.044655, 4.066622, 16.147069], [2.482422, 3.856123, 18.258648], [7.911056, 10.077863, 16.167165], [6.37104, 9.91151, 18.282064], [3.665896, 6.732236, 16.15478], [2.124237, 6.46842, 18.214847], [6.18062, 5.727647, 16.155253], [4.66253, 5.558763, 18.277411], [3.286426, 9.420508, 16.110254], [0.419414, 2.151384, 18.219223], [5.782145, 8.43244, 16.161857], [4.256244, 8.17372, 18.248253], [1.547523, 5.054456, 11.866892], [6.741394, 7.181139, 14.022391], [4.053112, 4.055139, 11.857108], [2.508136, 3.834499, 14.019155], [7.908869, 10.072213, 11.87344], [6.367086, 9.859754, 14.028517], [3.659819, 6.725312, 11.853002], [2.117361, 6.505424, 14.021681], [6.170802, 5.730271, 11.869298], [4.629919, 5.505241, 14.036381], [1.922143, 2.373347, 11.863262], [0.380584, 2.157553, 14.016088], [5.784555, 8.398999, 11.86757], [4.240368, 8.176276, 14.031748], [1.620562, 5.043233, 7.647853], [6.762953, 7.183214, 9.750674], [4.035632, 4.047579, 7.640141], [2.511494, 3.810337, 9.738522], [7.878538, 10.085606, 7.646046], [5.009933, 2.811766, 9.772186], [3.637221, 6.687348, 7.589115], [2.110915, 6.507176, 9.729294], [6.156978, 5.763938, 7.662576], [4.622963, 5.500195, 9.730698], [1.910235, 2.319952, 7.678434], [0.36287, 2.153468, 9.73531], [5.801304, 8.373547, 7.620141], [4.249998, 8.157992, 9.748847]]}, "relaxed_by_dft_angstrom": {"symbols": ["Ru", "Ru", "Ru", "Ru", "Ru", "Ru", "Ru", "Ru", "Ru", "Ru", "Ru", "Ru", "Ru", "Fe", "Ru", "Ru", "Ru", "Ru", "Ru", "Ru", "Ru", "Ru", "Ru", "Ru", "Ru", "Ru", "Ru", "Ru", "Ru", "Ru", "Ru", "Ru", "Ru", "Ru", "Ru", "Ru", "Ru", "Ru", "Ru", "Ru", "Ru", "Ru", "Ru", "Ru", "Ru", "Ru", "Ru", "Ru", "Ru", "Ru", "Ru", "Ru", "Ru", "Ru", "Ru", "Ru", "Ru", "Ru", "Ru", "Ru", "Ru", "Ru", "Ru", "Ru", "Ru", "Ru", "Ru", "Ru", "Ru", "Ru", "Ru", "Ru", "Ru", "Ru", "Ru", "Ru", "Ru", "Ru", "Ru", "Ru", "Ru", "Ru", "Ru", "Ru"], "cell": [[6.75925, 2.341473, 0.0], [1.35185, 7.024419, 0.0], [0.225308, 2.809767, 25.827049]], "positions": [[0.907818, 3.190403, 22.637689], [6.29636, 4.737098, 20.564735], [2.270972, 5.544124, 22.632265], [0.990823, 4.695757, 20.539436], [3.639853, 7.881765, 22.663222], [2.284714, 7.129093, 20.5805], [4.969406, 10.209763, 22.648241], [3.57688, 9.450814, 20.494096], [4.962669, 5.53236, 22.674711], [3.590877, 4.736915, 20.537032], [6.324743, 7.868813, 22.652984], [4.973338, 7.069473, 20.521179], [7.663643, 10.216956, 22.65378], [6.289272, 9.341849, 20.582775], [0.692624, 0.395168, 1.099023], [7.669341, 11.788939, 24.773735], [2.044158, 2.744333, 1.082076], [0.920914, 4.758395, 24.776574], [3.396017, 5.082027, 1.092277], [2.269001, 7.107011, 24.776814], [4.74622, 7.427304, 1.100611], [3.613198, 9.443405, 24.755765], [4.748767, 2.738453, 1.107649], [3.61715, 4.758485, 24.7685], [6.09868, 5.073803, 1.093351], [4.970844, 7.095846, 24.767989], [7.441544, 7.42218, 1.092976], [6.321326, 9.438379, 24.766719], [2.068063, 7.430289, 5.301134], [7.451627, 8.988109, 3.236956], [2.070836, 2.781525, 5.278415], [0.701268, 1.958165, 3.226533], [3.369987, 5.110216, 5.342533], [2.038758, 4.326111, 3.216715], [4.776138, 7.446892, 5.321115], [3.401802, 6.640948, 3.186568], [4.766347, 2.738977, 5.368235], [3.403207, 1.968592, 3.226055], [6.095661, 5.021657, 5.29633], [4.731601, 4.304158, 3.209966], [7.37455, 7.454941, 5.323424], [6.087539, 6.632414, 3.220552], [1.533257, 5.057416, 16.125665], [6.674449, 7.207109, 18.240687], [4.042614, 4.081907, 16.13227], [2.491264, 3.868293, 18.262321], [7.921032, 10.08747, 16.153606], [6.379574, 9.936416, 18.22936], [3.668794, 6.741732, 16.14849], [2.125797, 6.485641, 18.209633], [6.184027, 5.741189, 16.149631], [4.667394, 5.569165, 18.282692], [3.290249, 9.430841, 16.106895], [0.41963, 2.161894, 18.213737], [5.783479, 8.436297, 16.150458], [4.265398, 8.180989, 18.242292], [1.548681, 5.060258, 11.86298], [6.745039, 7.18915, 14.017241], [4.055466, 4.061266, 11.852845], [2.508465, 3.842577, 14.011604], [7.910623, 10.078864, 11.870369], [6.369268, 9.866397, 14.020343], [3.661322, 6.731031, 11.849861], [2.119628, 6.513148, 14.014358], [6.172896, 5.736602, 11.864648], [4.632444, 5.514248, 14.030493], [1.923244, 2.379053, 11.860103], [0.383886, 2.166286, 14.009333], [5.786539, 8.405091, 11.864984], [4.24346, 8.184456, 14.024482], [1.623303, 5.050795, 7.647554], [6.765219, 7.190232, 9.749046], [4.039517, 4.054206, 7.638876], [2.513527, 3.815701, 9.73594], [7.878178, 10.092023, 7.644374], [5.011311, 2.817124, 9.769726], [3.638557, 6.692692, 7.590416], [2.111945, 6.513918, 9.727966], [6.158483, 5.772878, 7.661491], [4.625123, 5.505955, 9.729], [1.912258, 2.327075, 7.676987], [0.364065, 2.159717, 9.732154], [5.80176, 8.377794, 7.619748], [4.251472, 8.164493, 9.746157]]}}, {"cell": "Σ7(0001) twist boundary with one Fe", "site": "in place of one Ru, with the grains slid, 12 neighbours at 2.60–2.70 Å and the next at 3.75, +2.9 µB", "energy_from_the_grain_eV": -0.167, "dft_version": "0.2.0", "k_mesh": [5, 5, 1], "energy_eV": -493407.3240350868, "stress_GPa": [[1.0137, 0.0251, 0.0204], [0.0251, 0.96, 0.2959], [0.0204, 0.2959, -0.0855]], "total_site_moment_bohr_magnetons": 2.68, "start_made_by": "relaxation in the learned potential PET-OMat", "start_angstrom": {"symbols": ["Ru", "Ru", "Ru", "Ru", "Ru", "Ru", "Ru", "Ru", "Ru", "Ru", "Ru", "Ru", "Ru", "Ru", "Ru", "Ru", "Ru", "Ru", "Ru", "Ru", "Ru", "Ru", "Ru", "Ru", "Ru", "Ru", "Ru", "Ru", "Ru", "Ru", "Ru", "Ru", "Ru", "Ru", "Ru", "Ru", "Ru", "Ru", "Ru", "Ru", "Ru", "Ru", "Ru", "Ru", "Ru", "Ru", "Ru", "Ru", "Ru", "Ru", "Ru", "Ru", "Ru", "Ru", "Ru", "Ru", "Ru", "Ru", "Ru", "Ru", "Ru", "Ru", "Ru", "Ru", "Ru", "Ru", "Ru", "Ru", "Ru", "Ru", "Ru", "Ru", "Ru", "Ru", "Ru", "Ru", "Ru", "Ru", "Ru", "Fe", "Ru", "Ru", "Ru", "Ru"], "cell": [[6.75925, 2.341473, 0.0], [1.35185, 7.024419, 0.0], [0.225308, 2.809767, 25.827049]], "positions": [[1.556878, 3.414659, 22.676132], [6.972751, 5.040393, 20.563268], [2.881222, 5.740588, 22.643356], [1.51402, 4.985946, 20.552954], [4.2085, 8.111196, 22.677489], [2.835302, 7.235209, 20.544877], [5.593402, 10.413291, 22.660849], [4.260349, 9.64405, 20.535226], [5.604729, 5.766939, 22.647209], [4.271817, 4.947731, 20.604084], [6.937356, 8.116341, 22.63784], [5.543992, 7.344615, 20.591584], [8.298568, 10.452941, 22.637349], [6.995916, 9.660694, 20.46869], [1.309938, 0.613621, 1.107964], [8.292647, 12.013082, 24.777761], [2.662492, 2.956805, 1.095967], [1.532512, 4.982832, 24.773553], [4.014404, 5.298356, 1.132765], [2.885582, 7.319012, 24.776127], [5.367517, 7.637302, 1.112911], [4.239541, 9.661623, 24.786361], [5.361051, 2.958968, 1.104004], [4.245244, 4.976823, 24.773544], [6.715834, 5.300694, 1.098974], [5.584748, 7.324515, 24.764658], [8.070409, 7.646086, 1.097144], [6.94669, 9.665986, 24.770915], [2.627253, 7.642368, 5.346575], [8.061689, 9.230218, 3.234443], [2.67783, 2.946801, 5.358894], [1.308545, 2.183516, 3.201613], [4.023015, 5.307663, 5.411231], [2.67311, 4.504259, 3.233033], [5.378625, 7.565112, 5.295624], [3.994472, 6.86222, 3.231381], [5.285187, 2.980354, 5.269732], [3.989341, 2.168067, 3.235375], [6.719675, 5.346143, 5.347061], [5.376131, 4.53555, 3.225645], [8.138789, 7.706284, 5.282275], [6.74456, 6.858824, 3.233568], [0.940819, 4.869813, 16.112658], [6.196992, 6.907596, 18.197513], [3.42189, 3.840559, 16.132715], [1.868554, 3.590982, 18.273484], [7.28283, 9.848963, 16.0946], [5.691737, 9.653089, 18.241179], [3.029798, 6.547631, 16.118143], [1.516039, 6.342151, 18.273031], [5.555577, 5.512196, 16.13415], [3.974117, 5.329937, 18.143087], [2.652353, 9.188045, 16.142893], [-0.282965, 1.935553, 18.197493], [5.189665, 8.188887, 16.134751], [3.687985, 8.037589, 18.263407], [0.921396, 4.8327, 11.848615], [6.132973, 6.957662, 13.996619], [3.438935, 3.850268, 11.839767], [1.884433, 3.612202, 14.021358], [7.297315, 9.856277, 11.848251], [5.740388, 9.641414, 14.003483], [3.053737, 6.50059, 11.842274], [1.504177, 6.292214, 13.989037], [5.536655, 5.510619, 11.848498], [4.008301, 5.293151, 14.005957], [1.308233, 2.163603, 11.837351], [-0.23694, 1.947156, 13.999262], [5.164064, 8.191798, 11.842065], [3.62587, 7.969797, 14.014992], [0.862599, 4.7661, 7.674074], [6.091302, 6.945992, 9.731649], [3.452797, 3.844713, 7.650159], [1.90404, 3.601024, 9.734966], [7.389789, 9.833603, 7.682703], [4.417191, 2.643956, 9.734845], [3.053569, 6.464588, 7.687166], [1.520252, 6.245109, 9.730824], [5.516777, 5.507429, 7.649791], [4.008363, 5.279453, 9.783778], [1.307392, 2.153502, 7.535134], [-0.240222, 1.959407, 9.733511], [5.137837, 8.260666, 7.683411], [3.602486, 7.945591, 9.734561]]}, "relaxed_by_dft_angstrom": {"symbols": ["Ru", "Ru", "Ru", "Ru", "Ru", "Ru", "Ru", "Ru", "Ru", "Ru", "Ru", "Ru", "Ru", "Ru", "Ru", "Ru", "Ru", "Ru", "Ru", "Ru", "Ru", "Ru", "Ru", "Ru", "Ru", "Ru", "Ru", "Ru", "Ru", "Ru", "Ru", "Ru", "Ru", "Ru", "Ru", "Ru", "Ru", "Ru", "Ru", "Ru", "Ru", "Ru", "Ru", "Ru", "Ru", "Ru", "Ru", "Ru", "Ru", "Ru", "Ru", "Ru", "Ru", "Ru", "Ru", "Ru", "Ru", "Ru", "Ru", "Ru", "Ru", "Ru", "Ru", "Ru", "Ru", "Ru", "Ru", "Ru", "Ru", "Ru", "Ru", "Ru", "Ru", "Ru", "Ru", "Ru", "Ru", "Ru", "Ru", "Fe", "Ru", "Ru", "Ru", "Ru"], "cell": [[6.75925, 2.341473, 0.0], [1.35185, 7.024419, 0.0], [0.225308, 2.809767, 25.827049]], "positions": [[1.548658, 3.408465, 22.681253], [6.959573, 5.005366, 20.572042], [2.884018, 5.73777, 22.644619], [1.528471, 4.993447, 20.538692], [4.22385, 8.100908, 22.672762], [2.83075, 7.261491, 20.552523], [5.590781, 10.417189, 22.664271], [4.241828, 9.629603, 20.521315], [5.596418, 5.759548, 22.646306], [4.26246, 4.937184, 20.593514], [6.939, 8.09966, 22.638139], [5.563424, 7.335349, 20.578569], [8.298817, 10.443313, 22.6411], [6.996937, 9.640047, 20.51328], [1.311732, 0.609828, 1.112919], [8.297971, 12.001094, 24.78417], [2.657431, 2.951273, 1.103281], [1.530294, 4.976137, 24.762782], [4.014239, 5.291315, 1.117646], [2.885608, 7.309811, 24.770751], [5.369671, 7.6247, 1.104422], [4.240233, 9.655816, 24.774929], [5.359144, 2.950672, 1.093828], [4.241492, 4.97203, 24.785501], [6.717896, 5.289244, 1.106921], [5.585749, 7.32172, 24.776248], [8.072743, 7.635883, 1.101351], [6.948135, 9.658589, 24.771662], [2.643367, 7.634395, 5.340385], [8.064331, 9.214154, 3.233398], [2.670072, 2.940348, 5.334113], [1.308714, 2.171523, 3.19695], [4.012912, 5.296176, 5.389698], [2.67129, 4.506662, 3.228571], [5.375659, 7.56802, 5.299695], [4.004319, 6.84874, 3.226891], [5.297856, 2.980047, 5.298533], [3.998987, 2.157678, 3.232019], [6.724777, 5.310938, 5.335648], [5.364459, 4.522178, 3.231266], [8.124985, 7.675772, 5.296355], [6.736093, 6.847759, 3.229102], [0.936913, 4.865027, 16.110307], [6.178747, 6.941675, 18.200746], [3.42018, 3.855407, 16.138469], [1.889839, 3.602533, 18.267176], [7.290244, 9.85981, 16.100811], [5.698874, 9.650964, 18.232456], [3.034177, 6.543988, 16.115394], [1.504517, 6.333471, 18.262371], [5.554333, 5.516799, 16.132675], [3.98654, 5.32872, 18.186818], [2.658124, 9.198745, 16.14733], [-0.258814, 1.937242, 18.206896], [5.184162, 8.19597, 16.137951], [3.669971, 8.040642, 18.252111], [0.916072, 4.840099, 11.845896], [6.141461, 6.969365, 14.001483], [3.432912, 3.854176, 11.864178], [1.881792, 3.620182, 14.020344], [7.302238, 9.866924, 11.846937], [5.743568, 9.647697, 14.008189], [3.050519, 6.513492, 11.861339], [1.49846, 6.301411, 14.002689], [5.547545, 5.515534, 11.873071], [4.006292, 5.301465, 13.995415], [1.306753, 2.173782, 11.840967], [-0.236196, 1.946948, 14.011541], [5.161696, 8.200508, 11.85536], [3.629632, 7.980138, 14.015337], [0.877452, 4.773609, 7.664213], [6.100268, 6.974579, 9.728205], [3.456487, 3.860698, 7.635477], [1.894741, 3.611285, 9.730774], [7.376393, 9.860266, 7.663246], [4.417852, 2.638347, 9.729816], [3.043637, 6.482059, 7.633014], [1.504502, 6.26463, 9.73402], [5.526952, 5.527288, 7.634679], [4.008433, 5.294415, 9.769049], [1.304094, 2.169146, 7.586345], [-0.240185, 1.960391, 9.728517], [5.125069, 8.257869, 7.663255], [3.609341, 7.962118, 9.73092]]}}], "run_times": ["r²SCAN lattice constants in the DFT code (2 atoms): 54 s on 16 vCPUs (Intel Xeon).", "r²SCAN equation of state in the DFT code (2 atoms): 19 s on 16 vCPUs (AMD EPYC).", "vibrations with the learned potential PET-OMat (96 atoms): 56 s on 16 vCPUs (AMD EPYC).", "search for sites, and vibrations, with the learned potential PET-OMat, 4 runs (80 to 96 atoms): 64 to 142 s each on 16 vCPUs (AMD EPYC, Intel Xeon).", "r²SCAN relaxation, 4 runs (80 to 96 atoms): 39 to 280 s each on 16 vCPUs (AMD EPYC, Intel Xeon).", "r²SCAN relaxation, 10 runs (80 to 96 atoms): 416 to 2,401 s each on 60 vCPUs (AMD EPYC).", "search for the boundary's structure with the learned potential PET-OMat, 3 runs (80 to 88 atoms): 65 to 67 s each on 16 vCPUs (AMD EPYC)."]}